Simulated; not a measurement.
{"material": "S in Rh at 850 K", "family": "solutes at the grain boundaries of liners, plugs and other chip metals", "design": {"metal": "Rh", "solute": "S", "kelvin": 850}, "subject": "A solute's segregation to high-angle grain boundaries of a metal", "method": "The DFT code: r²SCAN with PAW at 420 eV and Gaussian smearing of 0.2 eV, extrapolated to none, with spin where the host is Co, and a starting spin on solutes that may keep one. One solute lies in a crystal of 96 to 128 atoms, or at one of three high-angle boundaries in a periodic bicrystal of 80 to 112. The learned potential PET-OMat (or PET-MAD, for Ti, and for O and F in Co, Mo and W) picks up to four sites at each, and DFT relaxes them. The boundaries' widths, the harmonic vibrations and the thermal expansion come from such a potential. White and Coghlan's isotherm combines the sites. Each energy is corrected, from DFT's stress, for the strain that the cell would release if the grain could swell or the boundary widen. The boundary's stiffness is the potential's.", "check_against_measurements": {"summary": "No usable free energy of one solute was found measured in any of these metals, so the checks are on others. On fourteen pairs in Cu, Ni, Al, Pt and Nb, the change between two solutes was 0.28 eV off, against 0.46 for predicting no change, and on ten in Fe it was 0.55 against 0.35, mostly since P and S were 1.1 and 0.7 eV too strong, with nearly every large change in the right direction. The measured values were about 0.6 of ours, so the error grows with the strength. Four pairs in hcp metals were checked, which is too few for a verdict. Ca and Y in Mg (−0.37 and −0.25 eV) were near the −0.32 and −0.27 that we derived from single boundaries' profiles (Mouhib 2024, whose own value from the peak is about −0.16, and Robson 2016). Co and Cr in Zr were too strong by 1.2 and 0.5 eV, against tracer diffusion's −0.07 and 0 (Corvalán Moya 2007), and the cause is unchecked. In an as-grown Ru film, which needn't be at equilibrium, one impurity that segregates in our calculation wasn't enriched at the boundaries (Wang and co-workers). Nothing checks the deepest site or the added volume, and the clean boundaries' energies, which the reports print, failed a check against hot metals, by threefold in W and Mo.", "properties": {"free energy of segregation to the boundaries": {"bar": "unchecked", "least_change_taken_as_resolved": "0.7 eV"}}, "failed": {"a clean boundary's energy": "an error in a change of 0.60 in the logarithm, against a bar of 0.30 and 0.50 for predicting no change"}}, "limits": "Three ordered boundaries stand for a polycrystal's. The sites fill independently, so solutes neither attract nor repel one another, beyond their own images 5 to 10 Å away. Whether the solute would dissolve or precipitate isn't tested. A site is set aside if the boundary rebuilds around it and stays so without the solute. In the small cell one grain can slide about 1 Å towards a solute. Such sites are kept, and their number is rough. A solute with no preference comes out near −0.05 eV, since the sites that are counted can make several monolayers. The boundaries in Ti, hcp Co and Au include twins or other boundaries of low energy, since some that are more general rebuild in the potential. r²SCAN in the DFT code gives hcp Co a fault of −75 mJ/m², against a measured 27 (Korner 1983), and magnetises Pd, which is held nonmagnetic here. The causes are unchecked. A solute with spin starts from one state in each cell, and no lower one is sought. In test cells of non-magnetic metals, of which only Cu's had a grain boundary, other starts lowered none by more than 0.13 eV, except Co in Au (0.7 eV). At the twist boundaries of Ti and hcp Co, the k-mesh lacks some of the cell's symmetry along its long axis, which the DFT code may warn of. The effect wasn't measured.", "values": [{"property": "volume that one dissolved atom adds", "value": 2.115, "unit": "Å³"}, {"property": "free energy of segregation to the boundaries", "value": -1.658, "unit": "eV"}, {"property": "segregation energy at the deepest site that was calculated", "value": -1.963, "unit": "eV"}], "free_energy_of_segregation_eV_by_kelvin": {"400": -1.736, "500": -1.72, "600": -1.703, "700": -1.685, "800": -1.666, "900": -1.649}, "report": "Rh is fcc here, with a = 3.800 Å and a bulk modulus of 282 GPa.\nIn the grain, S (in place of one Rh, 4 neighbours at 2.34 Å and the next at 2.76) changes the volume by +2.11 Å³, or +15% of one Rh atom's. The learned potential PET-OMat relaxed that cell, and r²SCAN relaxed it further.\nThe energy to move one S from the grain to each site, without vibrations, so that a negative one attracts it. The learned potential PET-OMat picked and first relaxed these sites, and r²SCAN in the DFT code relaxed them further wherever its forces asked for that. A site's number names a place in that clean boundary, and is the same for every solute in this metal. Its count can take in other sites that are nearly alike.\n  Σ5(210) tilt, clean 1.48 J/m² at 0 K:\n    -1.96 eV, counted as 6.2 sites/nm² (interstitial, 6 neighbours at 2.18–2.26 Å and the next at 3.39)\n    -1.80 eV, counted as 6.2 sites/nm² (interstitial, 7 neighbours at 2.22–2.44 Å and the next at 2.90)\n    -1.77 eV, counted as 6.2 sites/nm² (in place of one Rh, 0.3 Å from site 1, with like sites only 2.37 Å apart, 5 neighbours at 2.26–2.39 Å and the next at 2.76)\n  Σ9(221) tilt, clean 1.19 J/m² at 0 K:\n    -1.73 eV, counted as 9.2 sites/nm² (interstitial, with like sites only 2.69 Å apart, 8 neighbours at 2.19–2.69 Å and the next at 3.44)\n    -1.25 eV, counted as 9.2 sites/nm² (in place of one Rh, 0.9 Å from site 1, with like sites only 2.69 Å apart, 5 neighbours at 2.22–2.26 Å and the next at 2.88)\n    -1.22 eV, counted as 9.2 sites/nm² (interstitial, with like sites only 2.69 Å apart, 5 neighbours at 2.14–2.18 Å and the next at 2.98)\n  Σ5(100) twist, clean 1.22 J/m² at 0 K:\n    -1.40 eV, counted as 11.1 sites/nm² (in place of one Rh, 0.7 Å from site 1, with like sites only 2.46 Å apart, 5 neighbours at 2.23–2.53 Å and the next at 2.95)\n    -1.25 eV, counted as 11.1 sites/nm² (interstitial, with like sites only 2.77 Å apart, 9 neighbours at 2.18–2.88 Å and the next at 3.46)\n    -1.11 eV, counted as 22.2 sites/nm² (interstitial, with like sites only 1.88 Å apart, 5 neighbours at 2.19–2.28 Å and the next at 2.91)\nTo the three boundaries together, at 850 K and a quarter of a monolayer, the free energy of segregation is -1.66 eV. It would be -1.74 without the vibrations and thermal expansion, which are the learned potential's, on the structures that it relaxed.", "cells": [{"cell": "clean grain", "k_mesh": [6, 6, 6], "energy_eV": -692849.3279165209, "stress_GPa": [[-0.2297, 0.0, -0.0], [0.0, -0.2297, 0.0], [-0.0, 0.0, -0.2297]], "total_site_moment_bohr_magnetons": 0.0, "start_made_by": "the ideal lattice", "start_angstrom": {"symbols": ["Rh", "Rh", "Rh", "Rh", "Rh", "Rh", "Rh", "Rh", "Rh", "Rh", "Rh", "Rh", "Rh", "Rh", "Rh", "Rh", "Rh", "Rh", "Rh", "Rh", "Rh", "Rh", "Rh", "Rh", "Rh", "Rh", "Rh", "Rh", "Rh", "Rh", "Rh", "Rh", "Rh", "Rh", "Rh", "Rh", "Rh", "Rh", "Rh", "Rh", "Rh", "Rh", "Rh", "Rh", "Rh", "Rh", "Rh", "Rh", "Rh", "Rh", "Rh", "Rh", "Rh", "Rh", "Rh", "Rh", "Rh", "Rh", "Rh", "Rh", "Rh", "Rh", "Rh", "Rh", "Rh", "Rh", "Rh", "Rh", "Rh", "Rh", "Rh", "Rh", "Rh", "Rh", "Rh", "Rh", "Rh", "Rh", "Rh", "Rh", "Rh", "Rh", "Rh", "Rh", "Rh", "Rh", "Rh", "Rh", "Rh", "Rh", "Rh", "Rh", "Rh", "Rh", "Rh", "Rh", "Rh", "Rh", "Rh", "Rh", "Rh", "Rh", "Rh", "Rh", "Rh", "Rh", "Rh", "Rh"], "cell": [[11.3991, 0.0, 0.0], [0.0, 11.3991, 0.0], [0.0, 0.0, 11.3991]], "positions": [[0.0, 0.0, 0.0], [0.0, 1.89985, 1.89985], [1.89985, 0.0, 1.89985], [1.89985, 1.89985, 0.0], [0.0, 0.0, 3.7997], [0.0, 1.89985, 5.69955], [1.89985, 0.0, 5.69955], [1.89985, 1.89985, 3.7997], [0.0, 0.0, 7.5994], [0.0, 1.89985, 9.49925], [1.89985, 0.0, 9.49925], [1.89985, 1.89985, 7.5994], [0.0, 3.7997, 0.0], [0.0, 5.69955, 1.89985], [1.89985, 3.7997, 1.89985], [1.89985, 5.69955, 0.0], [0.0, 3.7997, 3.7997], [0.0, 5.69955, 5.69955], [1.89985, 3.7997, 5.69955], [1.89985, 5.69955, 3.7997], [0.0, 3.7997, 7.5994], [0.0, 5.69955, 9.49925], [1.89985, 3.7997, 9.49925], [1.89985, 5.69955, 7.5994], [0.0, 7.5994, 0.0], [0.0, 9.49925, 1.89985], [1.89985, 7.5994, 1.89985], [1.89985, 9.49925, 0.0], [0.0, 7.5994, 3.7997], [0.0, 9.49925, 5.69955], [1.89985, 7.5994, 5.69955], [1.89985, 9.49925, 3.7997], [0.0, 7.5994, 7.5994], [0.0, 9.49925, 9.49925], [1.89985, 7.5994, 9.49925], [1.89985, 9.49925, 7.5994], [3.7997, 0.0, 0.0], [3.7997, 1.89985, 1.89985], [5.69955, 0.0, 1.89985], [5.69955, 1.89985, 0.0], [3.7997, 0.0, 3.7997], [3.7997, 1.89985, 5.69955], [5.69955, 0.0, 5.69955], [5.69955, 1.89985, 3.7997], [3.7997, 0.0, 7.5994], [3.7997, 1.89985, 9.49925], [5.69955, 0.0, 9.49925], [5.69955, 1.89985, 7.5994], [3.7997, 3.7997, 0.0], [3.7997, 5.69955, 1.89985], [5.69955, 3.7997, 1.89985], [5.69955, 5.69955, 0.0], [3.7997, 3.7997, 3.7997], [3.7997, 5.69955, 5.69955], [5.69955, 3.7997, 5.69955], [5.69955, 5.69955, 3.7997], [3.7997, 3.7997, 7.5994], [3.7997, 5.69955, 9.49925], [5.69955, 3.7997, 9.49925], [5.69955, 5.69955, 7.5994], [3.7997, 7.5994, 0.0], [3.7997, 9.49925, 1.89985], [5.69955, 7.5994, 1.89985], [5.69955, 9.49925, 0.0], [3.7997, 7.5994, 3.7997], [3.7997, 9.49925, 5.69955], [5.69955, 7.5994, 5.69955], [5.69955, 9.49925, 3.7997], [3.7997, 7.5994, 7.5994], [3.7997, 9.49925, 9.49925], [5.69955, 7.5994, 9.49925], [5.69955, 9.49925, 7.5994], [7.5994, 0.0, 0.0], [7.5994, 1.89985, 1.89985], [9.49925, 0.0, 1.89985], [9.49925, 1.89985, 0.0], [7.5994, 0.0, 3.7997], [7.5994, 1.89985, 5.69955], [9.49925, 0.0, 5.69955], [9.49925, 1.89985, 3.7997], [7.5994, 0.0, 7.5994], [7.5994, 1.89985, 9.49925], [9.49925, 0.0, 9.49925], [9.49925, 1.89985, 7.5994], [7.5994, 3.7997, 0.0], [7.5994, 5.69955, 1.89985], [9.49925, 3.7997, 1.89985], [9.49925, 5.69955, 0.0], [7.5994, 3.7997, 3.7997], [7.5994, 5.69955, 5.69955], [9.49925, 3.7997, 5.69955], [9.49925, 5.69955, 3.7997], [7.5994, 3.7997, 7.5994], [7.5994, 5.69955, 9.49925], [9.49925, 3.7997, 9.49925], [9.49925, 5.69955, 7.5994], [7.5994, 7.5994, 0.0], [7.5994, 9.49925, 1.89985], [9.49925, 7.5994, 1.89985], [9.49925, 9.49925, 0.0], [7.5994, 7.5994, 3.7997], [7.5994, 9.49925, 5.69955], [9.49925, 7.5994, 5.69955], [9.49925, 9.49925, 3.7997], [7.5994, 7.5994, 7.5994], [7.5994, 9.49925, 9.49925], [9.49925, 7.5994, 9.49925], [9.49925, 9.49925, 7.5994]]}, "relaxed_by_dft_angstrom": {"symbols": ["Rh", "Rh", "Rh", "Rh", "Rh", "Rh", "Rh", "Rh", "Rh", "Rh", "Rh", "Rh", "Rh", "Rh", "Rh", "Rh", "Rh", "Rh", "Rh", "Rh", "Rh", "Rh", "Rh", "Rh", "Rh", "Rh", "Rh", "Rh", "Rh", "Rh", "Rh", "Rh", "Rh", "Rh", "Rh", "Rh", "Rh", "Rh", "Rh", "Rh", "Rh", "Rh", "Rh", "Rh", "Rh", "Rh", "Rh", "Rh", "Rh", "Rh", "Rh", "Rh", "Rh", "Rh", "Rh", "Rh", "Rh", "Rh", "Rh", "Rh", "Rh", "Rh", "Rh", "Rh", "Rh", "Rh", "Rh", "Rh", "Rh", "Rh", "Rh", "Rh", "Rh", "Rh", "Rh", "Rh", "Rh", "Rh", "Rh", "Rh", "Rh", "Rh", "Rh", "Rh", "Rh", "Rh", "Rh", "Rh", "Rh", "Rh", "Rh", "Rh", "Rh", "Rh", "Rh", "Rh", "Rh", "Rh", "Rh", "Rh", "Rh", "Rh", "Rh", "Rh", "Rh", "Rh", "Rh", "Rh"], "cell": [[11.3991, 0.0, 0.0], [0.0, 11.3991, 0.0], [0.0, 0.0, 11.3991]], "positions": [[-0.0, -0.0, -0.0], [-0.0, 1.89985, 1.89985], [1.89985, -0.0, 1.89985], [1.89985, 1.89985, -0.0], [-0.0, -0.0, 3.7997], [-0.0, 1.89985, 5.69955], [1.89985, -0.0, 5.69955], [1.89985, 1.89985, 3.7997], [-0.0, -0.0, 7.5994], [-0.0, 1.89985, 9.49925], [1.89985, -0.0, 9.49925], [1.89985, 1.89985, 7.5994], [-0.0, 3.7997, -0.0], [-0.0, 5.69955, 1.89985], [1.89985, 3.7997, 1.89985], [1.89985, 5.69955, -0.0], [-0.0, 3.7997, 3.7997], [-0.0, 5.69955, 5.69955], [1.89985, 3.7997, 5.69955], [1.89985, 5.69955, 3.7997], [-0.0, 3.7997, 7.5994], [-0.0, 5.69955, 9.49925], [1.89985, 3.7997, 9.49925], [1.89985, 5.69955, 7.5994], [-0.0, 7.5994, -0.0], [-0.0, 9.49925, 1.89985], [1.89985, 7.5994, 1.89985], [1.89985, 9.49925, -0.0], [-0.0, 7.5994, 3.7997], [-0.0, 9.49925, 5.69955], [1.89985, 7.5994, 5.69955], [1.89985, 9.49925, 3.7997], [-0.0, 7.5994, 7.5994], [-0.0, 9.49925, 9.49925], [1.89985, 7.5994, 9.49925], [1.89985, 9.49925, 7.5994], [3.7997, -0.0, -0.0], [3.7997, 1.89985, 1.89985], [5.69955, -0.0, 1.89985], [5.69955, 1.89985, -0.0], [3.7997, -0.0, 3.7997], [3.7997, 1.89985, 5.69955], [5.69955, -0.0, 5.69955], [5.69955, 1.89985, 3.7997], [3.7997, -0.0, 7.5994], [3.7997, 1.89985, 9.49925], [5.69955, -0.0, 9.49925], [5.69955, 1.89985, 7.5994], [3.7997, 3.7997, -0.0], [3.7997, 5.69955, 1.89985], [5.69955, 3.7997, 1.89985], [5.69955, 5.69955, -0.0], [3.7997, 3.7997, 3.7997], [3.7997, 5.69955, 5.69955], [5.69955, 3.7997, 5.69955], [5.69955, 5.69955, 3.7997], [3.7997, 3.7997, 7.5994], [3.7997, 5.69955, 9.49925], [5.69955, 3.7997, 9.49925], [5.69955, 5.69955, 7.5994], [3.7997, 7.5994, -0.0], [3.7997, 9.49925, 1.89985], [5.69955, 7.5994, 1.89985], [5.69955, 9.49925, -0.0], [3.7997, 7.5994, 3.7997], [3.7997, 9.49925, 5.69955], [5.69955, 7.5994, 5.69955], [5.69955, 9.49925, 3.7997], [3.7997, 7.5994, 7.5994], [3.7997, 9.49925, 9.49925], [5.69955, 7.5994, 9.49925], [5.69955, 9.49925, 7.5994], [7.5994, -0.0, -0.0], [7.5994, 1.89985, 1.89985], [9.49925, -0.0, 1.89985], [9.49925, 1.89985, -0.0], [7.5994, -0.0, 3.7997], [7.5994, 1.89985, 5.69955], [9.49925, -0.0, 5.69955], [9.49925, 1.89985, 3.7997], [7.5994, -0.0, 7.5994], [7.5994, 1.89985, 9.49925], [9.49925, -0.0, 9.49925], [9.49925, 1.89985, 7.5994], [7.5994, 3.7997, -0.0], [7.5994, 5.69955, 1.89985], [9.49925, 3.7997, 1.89985], [9.49925, 5.69955, -0.0], [7.5994, 3.7997, 3.7997], [7.5994, 5.69955, 5.69955], [9.49925, 3.7997, 5.69955], [9.49925, 5.69955, 3.7997], [7.5994, 3.7997, 7.5994], [7.5994, 5.69955, 9.49925], [9.49925, 3.7997, 9.49925], [9.49925, 5.69955, 7.5994], [7.5994, 7.5994, -0.0], [7.5994, 9.49925, 1.89985], [9.49925, 7.5994, 1.89985], [9.49925, 9.49925, -0.0], [7.5994, 7.5994, 3.7997], [7.5994, 9.49925, 5.69955], [9.49925, 7.5994, 5.69955], [9.49925, 9.49925, 3.7997], [7.5994, 7.5994, 7.5994], [7.5994, 9.49925, 9.49925], [9.49925, 7.5994, 9.49925], [9.49925, 9.49925, 7.5994]]}}, {"cell": "grain with one S", "site": "in place of one Rh, 4 neighbours at 2.34 Å and the next at 2.76", "energy_from_the_grain_eV": 0.0, "k_mesh": [6, 6, 6], "energy_eV": -687339.0016496142, "stress_GPa": [[-0.5496, -0.0, 0.0], [-0.0, -0.5496, -0.0], [0.0, -0.0, -0.7982]], "total_site_moment_bohr_magnetons": 0.0, "start_made_by": "relaxation in the learned potential PET-OMat", "start_angstrom": {"symbols": ["S", "Rh", "Rh", "Rh", "Rh", "Rh", "Rh", "Rh", "Rh", "Rh", "Rh", "Rh", "Rh", "Rh", "Rh", "Rh", "Rh", "Rh", "Rh", "Rh", "Rh", "Rh", "Rh", "Rh", "Rh", "Rh", "Rh", "Rh", "Rh", "Rh", "Rh", "Rh", "Rh", "Rh", "Rh", "Rh", "Rh", "Rh", "Rh", "Rh", "Rh", "Rh", "Rh", "Rh", "Rh", "Rh", "Rh", "Rh", "Rh", "Rh", "Rh", "Rh", "Rh", "Rh", "Rh", "Rh", "Rh", "Rh", "Rh", "Rh", "Rh", "Rh", "Rh", "Rh", "Rh", "Rh", "Rh", "Rh", "Rh", "Rh", "Rh", "Rh", "Rh", "Rh", "Rh", "Rh", "Rh", "Rh", "Rh", "Rh", "Rh", "Rh", "Rh", "Rh", "Rh", "Rh", "Rh", "Rh", "Rh", "Rh", "Rh", "Rh", "Rh", "Rh", "Rh", "Rh", "Rh", "Rh", "Rh", "Rh", "Rh", "Rh", "Rh", "Rh", "Rh", "Rh", "Rh", "Rh"], "cell": [[11.3991, 0.0, 0.0], [0.0, 11.3991, 0.0], [0.0, 0.0, 11.3991]], "positions": [[0.001143, 0.002504, -0.585555], [0.001143, 1.904227, 1.929224], [1.902866, 0.002504, 1.929224], [1.910176, 1.911537, 0.041559], [0.001143, 0.002504, 3.802557], [0.001143, 1.905856, 5.71028], [1.904496, 0.002504, 5.71028], [1.903244, 1.904604, 3.811497], [0.001143, 0.002504, 7.577887], [0.001143, 1.927458, 9.509124], [1.926097, 0.002504, 9.509124], [1.909227, 1.910588, 7.595803], [0.001143, 3.800007, 0.027466], [0.001143, 5.702054, 1.913463], [1.905055, 3.803046, 1.912883], [1.902058, 5.702054, 0.01042], [0.001143, 3.803361, 3.80968], [0.001143, 5.702054, 5.683104], [1.904181, 3.804558, 5.711282], [1.908129, 5.702054, 3.81064], [0.001143, 3.816116, 7.594784], [0.001143, 5.702054, 9.511522], [1.897796, 3.802732, 9.507231], [1.900193, 5.702054, 7.609135], [0.001143, 7.6041, 0.027466], [0.001143, 9.499881, 1.929224], [1.905055, 7.601062, 1.912883], [1.910176, 9.49257, 0.041559], [0.001143, 7.600746, 3.80968], [0.001143, 9.498251, 5.71028], [1.904181, 7.599549, 5.711282], [1.903244, 9.499503, 3.811497], [0.001143, 7.587991, 7.594784], [0.001143, 9.476649, 9.509124], [1.897796, 7.601376, 9.507231], [1.909227, 9.493519, 7.595803], [3.798646, 0.002504, 0.027466], [3.801685, 1.906416, 1.912883], [5.700693, 0.002504, 1.913463], [5.700693, 1.903419, 0.01042], [3.802001, 0.002504, 3.80968], [3.803197, 1.905542, 5.711282], [5.700693, 0.002504, 5.683104], [5.700693, 1.90949, 3.81064], [3.814755, 0.002504, 7.594784], [3.801371, 1.899157, 9.507231], [5.700693, 0.002504, 9.511522], [5.700693, 1.901553, 7.609135], [3.80309, 3.804451, 0.009417], [3.804079, 5.702054, 1.912058], [5.700693, 3.805439, 1.912058], [5.700693, 5.702054, 0.003052], [3.802501, 3.803861, 3.810422], [3.802627, 5.702054, 5.712224], [5.700693, 3.803987, 5.712224], [5.700693, 5.702054, 3.813563], [3.801245, 3.802606, 7.611715], [3.797698, 5.702054, 9.507426], [5.700693, 3.799058, 9.507426], [5.700693, 5.702054, 7.612891], [3.80309, 7.599657, 0.009417], [3.801685, 9.497691, 1.912883], [5.700693, 7.598668, 1.912058], [5.700693, 9.500688, 0.01042], [3.802501, 7.600246, 3.810422], [3.803197, 9.498565, 5.711282], [5.700693, 7.60012, 5.712224], [5.700693, 9.494617, 3.81064], [3.801245, 7.601501, 7.611715], [3.801371, 9.50495, 9.507231], [5.700693, 7.605049, 9.507426], [5.700693, 9.502554, 7.609135], [7.60274, 0.002504, 0.027466], [7.599701, 1.906416, 1.912883], [9.49852, 0.002504, 1.929224], [9.49121, 1.911537, 0.041559], [7.599385, 0.002504, 3.80968], [7.598188, 1.905542, 5.711282], [9.49689, 0.002504, 5.71028], [9.498142, 1.904604, 3.811497], [7.58663, 0.002504, 7.594784], [7.600015, 1.899157, 9.507231], [9.475288, 0.002504, 9.509124], [9.492158, 1.910588, 7.595803], [7.598296, 3.804451, 0.009417], [7.597307, 5.702054, 1.912058], [9.496331, 3.803046, 1.912883], [9.499328, 5.702054, 0.01042], [7.598885, 3.803861, 3.810422], [7.598759, 5.702054, 5.712224], [9.497204, 3.804558, 5.711282], [9.493256, 5.702054, 3.81064], [7.60014, 3.802606, 7.611715], [7.603688, 5.702054, 9.507426], [9.50359, 3.802732, 9.507231], [9.501193, 5.702054, 7.609135], [7.598296, 7.599657, 0.009417], [7.599701, 9.497691, 1.912883], [9.496331, 7.601062, 1.912883], [9.49121, 9.49257, 0.041559], [7.598885, 7.600246, 3.810422], [7.598188, 9.498565, 5.711282], [9.497204, 7.599549, 5.711282], [9.498142, 9.499503, 3.811497], [7.60014, 7.601501, 7.611715], [7.600015, 9.50495, 9.507231], [9.50359, 7.601376, 9.507231], [9.492158, 9.493519, 7.595803]]}, "relaxed_by_dft_angstrom": {"symbols": ["S", "Rh", "Rh", "Rh", "Rh", "Rh", "Rh", "Rh", "Rh", "Rh", "Rh", "Rh", "Rh", "Rh", "Rh", "Rh", "Rh", "Rh", "Rh", "Rh", "Rh", "Rh", "Rh", "Rh", "Rh", "Rh", "Rh", "Rh", "Rh", "Rh", "Rh", "Rh", "Rh", "Rh", "Rh", "Rh", "Rh", "Rh", "Rh", "Rh", "Rh", "Rh", "Rh", "Rh", "Rh", "Rh", "Rh", "Rh", "Rh", "Rh", "Rh", "Rh", "Rh", "Rh", "Rh", "Rh", "Rh", "Rh", "Rh", "Rh", "Rh", "Rh", "Rh", "Rh", "Rh", "Rh", "Rh", "Rh", "Rh", "Rh", "Rh", "Rh", "Rh", "Rh", "Rh", "Rh", "Rh", "Rh", "Rh", "Rh", "Rh", "Rh", "Rh", "Rh", "Rh", "Rh", "Rh", "Rh", "Rh", "Rh", "Rh", "Rh", "Rh", "Rh", "Rh", "Rh", "Rh", "Rh", "Rh", "Rh", "Rh", "Rh", "Rh", "Rh", "Rh", "Rh", "Rh", "Rh"], "cell": [[11.3991, 0.0, 0.0], [0.0, 11.3991, 0.0], [0.0, 0.0, 11.3991]], "positions": [[0.001143, 0.002504, -0.5626], [0.001143, 1.90152, 1.926823], [1.900159, 0.002504, 1.926823], [1.907496, 1.908857, 0.04163], [0.001143, 0.002504, 3.798161], [0.001143, 1.903186, 5.709522], [1.901825, 0.002504, 5.709522], [1.903837, 1.905198, 3.809673], [0.001143, 0.002504, 7.58403], [0.001143, 1.925491, 9.50281], [1.92413, 0.002504, 9.50281], [1.91009, 1.911451, 7.597383], [0.001143, 3.794925, 0.027115], [0.001143, 5.702054, 1.910743], [1.904067, 3.802645, 1.912638], [1.901485, 5.702054, 0.011027], [0.001143, 3.809677, 3.81589], [0.001143, 5.702054, 5.684551], [1.904554, 3.803296, 5.711512], [1.909191, 5.702054, 3.808863], [0.001143, 3.816657, 7.592541], [0.001143, 5.702054, 9.511875], [1.899648, 3.8021, 9.506773], [1.900364, 5.702054, 7.611888], [0.001143, 7.609182, 0.027115], [0.001143, 9.502588, 1.926823], [1.904067, 7.601462, 1.912638], [1.907496, 9.49525, 0.04163], [0.001143, 7.594431, 3.81589], [0.001143, 9.500921, 5.709522], [1.904554, 7.600811, 5.711512], [1.903837, 9.498909, 3.809673], [0.001143, 7.587451, 7.592541], [0.001143, 9.478617, 9.50281], [1.899648, 7.602007, 9.506773], [1.91009, 9.492657, 7.597383], [3.793564, 0.002504, 0.027115], [3.801284, 1.905428, 1.912638], [5.700693, 0.002504, 1.910743], [5.700693, 1.902846, 0.011027], [3.808316, 0.002504, 3.81589], [3.801936, 1.905915, 5.711512], [5.700693, 0.002504, 5.684551], [5.700693, 1.910552, 3.808863], [3.815296, 0.002504, 7.592541], [3.80074, 1.901009, 9.506773], [5.700693, 0.002504, 9.511875], [5.700693, 1.901725, 7.611888], [3.807213, 3.808574, 0.008369], [3.80325, 5.702054, 1.913056], [5.700693, 3.80461, 1.913056], [5.700693, 5.702054, 0.004674], [3.801078, 3.802439, 3.810117], [3.802525, 5.702054, 5.711656], [5.700693, 3.803885, 5.711656], [5.700693, 5.702054, 3.813122], [3.802989, 3.80435, 7.611619], [3.796643, 5.702054, 9.50837], [5.700693, 3.798004, 9.50837], [5.700693, 5.702054, 7.610716], [3.807213, 7.595533, 0.008369], [3.801284, 9.498679, 1.912638], [5.700693, 7.599497, 1.913056], [5.700693, 9.501261, 0.011027], [3.801078, 7.601668, 3.810117], [3.801936, 9.498193, 5.711512], [5.700693, 7.600222, 5.711656], [5.700693, 9.493555, 3.808863], [3.802989, 7.599757, 7.611619], [3.80074, 9.503098, 9.506773], [5.700693, 7.606103, 9.50837], [5.700693, 9.502383, 7.611888], [7.607822, 0.002504, 0.027115], [7.600101, 1.905428, 1.912638], [9.501227, 0.002504, 1.926823], [9.493889, 1.908857, 0.04163], [7.59307, 0.002504, 3.81589], [7.59945, 1.905915, 5.711512], [9.499561, 0.002504, 5.709522], [9.497548, 1.905198, 3.809673], [7.58609, 0.002504, 7.592541], [7.600646, 1.901009, 9.506773], [9.477256, 0.002504, 9.50281], [9.491296, 1.911451, 7.597383], [7.594172, 3.808574, 0.008369], [7.598136, 5.702054, 1.913056], [9.497319, 3.802645, 1.912638], [9.499901, 5.702054, 0.011027], [7.600307, 3.802439, 3.810117], [7.598861, 5.702054, 5.711656], [9.496832, 3.803296, 5.711512], [9.492194, 5.702054, 3.808863], [7.598397, 3.80435, 7.611619], [7.604742, 5.702054, 9.50837], [9.501737, 3.8021, 9.506773], [9.501022, 5.702054, 7.611888], [7.594172, 7.595533, 0.008369], [7.600101, 9.498679, 1.912638], [9.497319, 7.601462, 1.912638], [9.493889, 9.49525, 0.04163], [7.600307, 7.601668, 3.810117], [7.59945, 9.498193, 5.711512], [9.496832, 7.600811, 5.711512], [9.497548, 9.498909, 3.809673], [7.598397, 7.599757, 7.611619], [7.600646, 9.503098, 9.506773], [9.501737, 7.602007, 9.506773], [9.491296, 9.492657, 7.597383]]}}, {"cell": "clean Σ5(210) tilt boundary", "k_mesh": [4, 4, 2], "energy_eV": -564531.9694971903, "stress_GPa": [[2.7026, -0.0021, 0.0071], [-0.0021, 3.1722, 0.1587], [0.0071, 0.1587, -0.5658]], "total_site_moment_bohr_magnetons": 0.0, "start_made_by": "relaxation in the learned potential PET-OMat", "start_angstrom": {"symbols": ["Rh", "Rh", "Rh", "Rh", "Rh", "Rh", "Rh", "Rh", "Rh", "Rh", "Rh", "Rh", "Rh", "Rh", "Rh", "Rh", "Rh", "Rh", "Rh", "Rh", "Rh", "Rh", "Rh", "Rh", "Rh", "Rh", "Rh", "Rh", "Rh", "Rh", "Rh", "Rh", "Rh", "Rh", "Rh", "Rh", "Rh", "Rh", "Rh", "Rh", "Rh", "Rh", "Rh", "Rh", "Rh", "Rh", "Rh", "Rh", "Rh", "Rh", "Rh", "Rh", "Rh", "Rh", "Rh", "Rh", "Rh", "Rh", "Rh", "Rh", "Rh", "Rh", "Rh", "Rh", "Rh", "Rh", "Rh", "Rh", "Rh", "Rh", "Rh", "Rh", "Rh", "Rh", "Rh", "Rh", "Rh", "Rh", "Rh", "Rh", "Rh", "Rh", "Rh", "Rh", "Rh", "Rh", "Rh", "Rh"], "cell": [[7.5994, 0.0, 0.0], [0.0, 8.496387, -0.0], [1.89985, 0.849639, 19.427952]], "positions": [[7.596911, 0.836506, 15.005157], [1.896369, 2.531126, 16.192965], [7.596736, 4.255372, 16.850908], [7.596202, 1.684321, 17.705224], [1.896916, 3.423591, 18.623136], [9.496201, 0.852896, 19.439225], [1.896686, 1.680757, 0.827361], [3.796801, 3.420027, 1.745274], [3.796267, 0.848975, 2.59959], [1.897233, 2.573221, 3.257532], [1.896242, 8.516035, 4.44534], [1.897138, 2.530826, 13.818688], [3.796963, 4.25387, 13.189652], [7.596602, 1.695828, 12.287103], [1.897002, 3.428411, 11.379844], [1.896753, 0.853775, 10.612865], [7.596351, 2.552174, 9.725249], [1.896849, 4.250572, 8.837632], [1.896601, 1.675936, 8.070653], [3.7964, 3.408519, 7.163394], [7.59604, 0.850477, 6.260846], [1.896464, 2.573521, 5.631809], [1.897361, 5.0847, 15.005157], [3.796219, 6.77932, 16.192965], [1.897186, 8.503566, 16.850908], [1.896652, 5.932514, 17.705224], [3.796766, 7.671784, 18.623136], [3.796651, 5.10109, 19.439225], [3.796536, 5.928951, 0.827361], [5.696651, 7.668221, 1.745274], [5.696117, 5.097169, 2.59959], [3.797083, 6.821415, 3.257532], [3.796092, 4.267841, 4.44534], [3.796988, 6.77902, 13.818688], [5.696813, 8.502064, 13.189652], [1.897052, 5.944022, 12.287103], [3.796852, 7.676605, 11.379844], [3.796603, 5.101969, 10.612865], [1.896801, 6.800368, 9.725249], [3.796699, 8.498766, 8.837632], [3.796451, 5.92413, 8.070653], [5.69625, 7.656713, 7.163394], [1.89649, 5.098671, 6.260846], [3.796314, 6.821715, 5.631809], [3.797211, 0.836506, 15.005157], [5.696069, 2.531126, 16.192965], [3.797036, 4.255372, 16.850908], [3.796502, 1.684321, 17.705224], [5.696616, 3.423591, 18.623136], [5.696501, 0.852896, 19.439225], [5.696386, 1.680757, 0.827361], [7.596501, 3.420027, 1.745274], [7.595967, 0.848975, 2.59959], [5.696933, 2.573221, 3.257532], [5.695942, 8.516035, 4.44534], [5.696838, 2.530826, 13.818688], [7.596663, 4.25387, 13.189652], [3.796902, 1.695828, 12.287103], [5.696702, 3.428411, 11.379844], [5.696453, 0.853775, 10.612865], [3.796651, 2.552174, 9.725249], [5.696549, 4.250572, 8.837632], [5.696301, 1.675936, 8.070653], [7.5961, 3.408519, 7.163394], [3.79634, 0.850477, 6.260846], [5.696164, 2.573521, 5.631809], [5.697061, 5.0847, 15.005157], [7.595919, 6.77932, 16.192965], [5.696886, 8.503566, 16.850908], [5.696352, 5.932514, 17.705224], [7.596466, 7.671784, 18.623136], [7.596351, 5.10109, 19.439225], [7.596236, 5.928951, 0.827361], [1.896951, 7.668221, 1.745274], [1.896417, 5.097169, 2.59959], [7.596783, 6.821415, 3.257532], [7.595792, 4.267841, 4.44534], [7.596688, 6.77902, 13.818688], [1.897113, 8.502064, 13.189652], [5.696752, 5.944022, 12.287103], [7.596552, 7.676605, 11.379844], [7.596303, 5.101969, 10.612865], [5.696501, 6.800368, 9.725249], [7.596399, 8.498766, 8.837632], [7.596151, 5.92413, 8.070653], [1.89655, 7.656713, 7.163394], [5.69619, 5.098671, 6.260846], [7.596014, 6.821715, 5.631809]]}, "relaxed_by_dft_angstrom": {"symbols": ["Rh", "Rh", "Rh", "Rh", "Rh", "Rh", "Rh", "Rh", "Rh", "Rh", "Rh", "Rh", "Rh", "Rh", "Rh", "Rh", "Rh", "Rh", "Rh", "Rh", "Rh", "Rh", "Rh", "Rh", "Rh", "Rh", "Rh", "Rh", "Rh", "Rh", "Rh", "Rh", "Rh", "Rh", "Rh", "Rh", "Rh", "Rh", "Rh", "Rh", "Rh", "Rh", "Rh", "Rh", "Rh", "Rh", "Rh", "Rh", "Rh", "Rh", "Rh", "Rh", "Rh", "Rh", "Rh", "Rh", "Rh", "Rh", "Rh", "Rh", "Rh", "Rh", "Rh", "Rh", "Rh", "Rh", "Rh", "Rh", "Rh", "Rh", "Rh", "Rh", "Rh", "Rh", "Rh", "Rh", "Rh", "Rh", "Rh", "Rh", "Rh", "Rh", "Rh", "Rh", "Rh", "Rh", "Rh", "Rh"], "cell": [[7.5994, 0.0, 0.0], [0.0, 8.496387, 0.0], [1.89985, 0.849639, 19.427952]], "positions": [[7.595962, 0.841296, 15.005958], [1.896758, 2.525566, 16.189626], [7.596158, 4.248913, 16.848943], [7.596286, 1.689015, 17.716174], [1.896842, 3.413995, 18.619415], [9.496201, 0.852897, 19.439225], [1.896761, 1.690352, 0.831082], [3.796716, 3.415333, 1.734323], [3.796845, 0.855435, 2.601555], [1.896845, 2.578782, 3.260871], [1.89719, 8.511245, 4.444539], [1.896626, 2.529513, 13.820144], [3.796508, 4.249525, 13.188499], [7.596105, 1.703137, 12.272318], [1.896562, 3.425291, 11.381947], [1.896592, 0.853884, 10.609467], [7.596351, 2.552174, 9.725249], [1.89701, 4.250464, 8.84103], [1.89704, 1.679057, 8.068551], [3.796898, 3.40121, 7.178179], [7.596494, 0.854823, 6.261998], [1.896976, 2.574835, 5.630353], [1.896412, 5.08949, 15.005958], [3.796608, 6.773759, 16.189626], [1.896608, 8.497106, 16.848943], [1.896736, 5.937208, 17.716174], [3.796692, 7.662189, 18.619415], [3.796651, 5.10109, 19.439225], [3.796611, 5.938546, 0.831082], [5.696566, 7.663527, 1.734323], [5.696695, 5.103628, 2.601555], [3.796695, 6.826975, 3.260871], [3.79704, 4.263051, 4.444539], [3.796476, 6.777706, 13.820144], [5.696358, 8.497718, 13.188499], [1.896555, 5.951331, 12.272318], [3.796412, 7.673484, 11.381947], [3.796442, 5.102077, 10.609467], [1.896801, 6.800367, 9.725249], [3.79686, 8.498657, 8.84103], [3.79689, 5.92725, 8.068551], [5.696748, 7.649404, 7.178179], [1.896944, 5.103017, 6.261998], [3.796826, 6.823028, 5.630353], [3.796262, 0.841296, 15.005958], [5.696458, 2.525566, 16.189626], [3.796458, 4.248913, 16.848943], [3.796586, 1.689015, 17.716174], [5.696542, 3.413995, 18.619415], [5.696501, 0.852897, 19.439225], [5.696461, 1.690352, 0.831082], [7.596416, 3.415333, 1.734323], [7.596545, 0.855435, 2.601555], [5.696545, 2.578782, 3.260871], [5.69689, 8.511245, 4.444539], [5.696326, 2.529513, 13.820144], [7.596208, 4.249525, 13.188499], [3.796405, 1.703137, 12.272318], [5.696262, 3.425291, 11.381947], [5.696292, 0.853884, 10.609467], [3.796651, 2.552174, 9.725249], [5.69671, 4.250464, 8.84103], [5.69674, 1.679057, 8.068551], [7.596598, 3.40121, 7.178179], [3.796794, 0.854823, 6.261998], [5.696676, 2.574835, 5.630353], [5.696112, 5.08949, 15.005958], [7.596308, 6.773759, 16.189626], [5.696308, 8.497106, 16.848943], [5.696436, 5.937208, 17.716174], [7.596392, 7.662189, 18.619415], [7.596351, 5.10109, 19.439225], [7.596311, 5.938546, 0.831082], [1.896866, 7.663527, 1.734323], [1.896995, 5.103628, 2.601555], [7.596395, 6.826975, 3.260871], [7.59674, 4.263051, 4.444539], [7.596176, 6.777706, 13.820144], [1.896658, 8.497718, 13.188499], [5.696255, 5.951331, 12.272318], [7.596112, 7.673484, 11.381947], [7.596142, 5.102077, 10.609467], [5.696501, 6.800367, 9.725249], [7.59656, 8.498657, 8.84103], [7.59659, 5.92725, 8.068551], [1.897048, 7.649404, 7.178179], [5.696644, 5.103017, 6.261998], [7.596526, 6.823028, 5.630353]]}}, {"cell": "Σ5(210) tilt boundary with one S", "site": "interstitial, 6 neighbours at 2.18–2.26 Å and the next at 3.39", "energy_from_the_grain_eV": -1.963, "k_mesh": [4, 4, 2], "energy_eV": -565438.7168439174, "stress_GPa": [[0.0488, 0.0006, 0.0011], [0.0006, 0.623, 0.1406], [0.0011, 0.1406, -4.576]], "total_site_moment_bohr_magnetons": 0.0, "start_made_by": "relaxation in the learned potential PET-OMat", "start_angstrom": {"symbols": ["Rh", "Rh", "Rh", "Rh", "Rh", "Rh", "Rh", "Rh", "Rh", "Rh", "Rh", "Rh", "Rh", "Rh", "Rh", "Rh", "Rh", "Rh", "Rh", "Rh", "Rh", "Rh", "Rh", "Rh", "Rh", "Rh", "Rh", "Rh", "Rh", "Rh", "Rh", "Rh", "Rh", "Rh", "Rh", "Rh", "Rh", "Rh", "Rh", "Rh", "Rh", "Rh", "Rh", "Rh", "Rh", "Rh", "Rh", "Rh", "Rh", "Rh", "Rh", "Rh", "Rh", "Rh", "Rh", "Rh", "Rh", "Rh", "Rh", "Rh", "Rh", "Rh", "Rh", "Rh", "Rh", "Rh", "Rh", "Rh", "Rh", "Rh", "Rh", "Rh", "Rh", "Rh", "Rh", "Rh", "Rh", "Rh", "Rh", "Rh", "Rh", "Rh", "Rh", "Rh", "Rh", "Rh", "Rh", "Rh", "S"], "cell": [[7.5994, 0.0, 0.0], [0.0, 8.496387, 0.0], [1.89985, 0.849639, 19.427952]], "positions": [[7.59543, 0.805865, 15.014443], [1.873565, 2.502922, 16.209226], [7.595105, 4.232072, 16.978216], [7.596896, 1.685557, 17.768238], [1.889058, 3.407673, 18.674649], [9.496921, 0.857916, 19.485661], [1.897222, 1.688245, 0.867808], [3.797511, 3.422857, 1.774553], [3.796735, 0.864633, 2.638918], [1.897397, 2.5818, 3.279592], [1.896291, 8.517699, 4.459049], [1.87103, 2.500769, 13.81369], [3.797256, 4.163864, 13.01213], [7.596639, 1.691426, 12.232695], [1.891424, 3.415024, 11.342175], [1.897384, 0.852977, 10.577049], [7.596241, 2.548691, 9.698528], [1.896751, 4.252179, 8.817744], [1.897967, 1.679661, 8.049593], [3.796973, 3.403456, 7.165819], [7.596205, 0.861823, 6.254296], [1.895573, 2.58122, 5.633574], [1.602684, 5.058791, 15.013127], [3.796815, 6.897341, 16.249419], [1.874514, 8.504584, 16.911162], [1.878322, 5.956621, 17.800111], [3.796714, 7.660865, 18.684957], [3.796692, 5.116423, 19.518463], [3.795383, 5.944641, 0.879369], [5.697143, 7.674075, 1.768248], [5.697159, 5.11329, 2.647235], [3.800605, 6.839039, 3.280833], [3.797799, 4.263146, 4.461812], [3.798117, 6.886237, 13.769911], [5.720441, 8.499658, 13.144683], [1.878726, 5.967333, 12.196243], [3.796307, 7.665744, 11.3284], [3.796381, 5.112872, 10.54752], [1.898459, 6.805645, 9.68727], [3.796619, 8.507817, 8.808383], [3.796522, 5.929432, 8.034436], [5.69805, 7.655081, 7.163993], [1.896141, 5.109058, 6.252771], [3.796444, 6.830547, 5.630746], [3.795873, 0.822403, 15.00783], [5.719112, 2.502917, 16.209332], [3.796246, 4.170143, 17.039327], [3.796963, 1.666028, 17.750337], [5.704656, 3.407609, 18.674474], [5.69654, 0.857728, 19.485673], [5.696833, 1.690437, 0.86936], [7.596979, 3.423153, 1.774747], [7.597972, 0.864669, 2.638874], [5.697058, 2.582485, 3.280169], [5.697172, 8.517817, 4.453165], [5.721856, 2.500631, 13.813964], [7.595196, 4.223754, 13.063789], [3.79687, 1.671655, 12.253058], [5.701641, 3.414629, 11.341963], [5.695378, 0.85291, 10.576793], [3.79614, 2.547037, 9.69885], [5.696692, 4.252223, 8.817763], [5.695314, 1.679619, 8.04968], [7.596683, 3.403826, 7.167107], [3.796629, 0.862918, 6.247732], [5.69742, 2.580642, 5.634298], [5.984996, 5.059926, 15.01281], [7.595966, 6.808288, 16.228635], [5.718519, 8.504425, 16.911339], [5.715139, 5.957174, 17.800206], [7.596856, 7.664505, 18.667944], [7.596815, 5.103956, 19.507077], [7.598557, 5.94496, 0.879787], [1.897553, 7.677679, 1.780217], [1.897806, 5.115871, 2.664414], [7.593596, 6.839455, 3.280825], [7.595391, 4.263439, 4.461072], [7.596396, 6.802476, 13.788346], [1.873595, 8.499216, 13.145252], [5.715244, 5.967957, 12.1956], [7.596347, 7.671624, 11.345032], [7.596167, 5.099036, 10.553545], [5.694294, 6.805747, 9.686799], [7.596284, 8.505258, 8.818442], [7.596432, 5.929967, 8.043873], [1.895811, 7.654994, 7.164306], [5.696987, 5.109026, 6.252728], [7.596189, 6.828833, 5.631381], [3.794196, 4.995252, 15.023803]]}, "relaxed_by_dft_angstrom": {"symbols": ["Rh", "Rh", "Rh", "Rh", "Rh", "Rh", "Rh", "Rh", "Rh", "Rh", "Rh", "Rh", "Rh", "Rh", "Rh", "Rh", "Rh", "Rh", "Rh", "Rh", "Rh", "Rh", "Rh", "Rh", "Rh", "Rh", "Rh", "Rh", "Rh", "Rh", "Rh", "Rh", "Rh", "Rh", "Rh", "Rh", "Rh", "Rh", "Rh", "Rh", "Rh", "Rh", "Rh", "Rh", "Rh", "Rh", "Rh", "Rh", "Rh", "Rh", "Rh", "Rh", "Rh", "Rh", "Rh", "Rh", "Rh", "Rh", "Rh", "Rh", "Rh", "Rh", "Rh", "Rh", "Rh", "Rh", "Rh", "Rh", "Rh", "Rh", "Rh", "Rh", "Rh", "Rh", "Rh", "Rh", "Rh", "Rh", "Rh", "Rh", "Rh", "Rh", "Rh", "Rh", "Rh", "Rh", "Rh", "Rh", "S"], "cell": [[7.5994, 0.0, 0.0], [0.0, 8.496387, 0.0], [1.89985, 0.849639, 19.427952]], "positions": [[7.596238, 0.799041, 15.011733], [1.873342, 2.498871, 16.206581], [7.596475, 4.228784, 16.985988], [7.596764, 1.683057, 17.770559], [1.890467, 3.410146, 18.671212], [9.498664, 0.857755, 19.492931], [1.896921, 1.688974, 0.866248], [3.795251, 3.423156, 1.776175], [3.797595, 0.867822, 2.64476], [1.89689, 2.584204, 3.279992], [1.895611, 8.517104, 4.458691], [1.868393, 2.496102, 13.816107], [3.796491, 4.174265, 13.01307], [7.596075, 1.687215, 12.231722], [1.891024, 3.414837, 11.342842], [1.898299, 0.851921, 10.571271], [7.596394, 2.547682, 9.697395], [1.896974, 4.250883, 8.813353], [1.897839, 1.679939, 8.047617], [3.797132, 3.404322, 7.165509], [7.596853, 0.862615, 6.250345], [1.895866, 2.5827, 5.633799], [1.598102, 5.020992, 15.015525], [3.797309, 6.915165, 16.251589], [1.870588, 8.502657, 16.914092], [1.880054, 5.955628, 17.795231], [3.796649, 7.661338, 18.693421], [3.796673, 5.115811, 19.517848], [3.794391, 5.944235, 0.88095], [5.696606, 7.674602, 1.76584], [5.696264, 5.115105, 2.644263], [3.803407, 6.843514, 3.283048], [3.798162, 4.261824, 4.460887], [3.796055, 6.906284, 13.769407], [5.723129, 8.497255, 13.138461], [1.881493, 5.963547, 12.20542], [3.796761, 7.664109, 11.318884], [3.796427, 5.109606, 10.548258], [1.898768, 6.804412, 9.686565], [3.796674, 8.508827, 8.801985], [3.796109, 5.93088, 8.033789], [5.69778, 7.656402, 7.161221], [1.895929, 5.108836, 6.246107], [3.796661, 6.828506, 5.630702], [3.79663, 0.85036, 15.006296], [5.720834, 2.499251, 16.206541], [3.796719, 4.179609, 17.037364], [3.796898, 1.661708, 17.746707], [5.703002, 3.409864, 18.671233], [5.694531, 0.857424, 19.492955], [5.696533, 1.6893, 0.869743], [7.598024, 3.423135, 1.776196], [7.596103, 0.867269, 2.645244], [5.696742, 2.585095, 3.280767], [5.697933, 8.517645, 4.454175], [5.724431, 2.496235, 13.816195], [7.59631, 4.220167, 13.064899], [3.796425, 1.667443, 12.25765], [5.701659, 3.414611, 11.34314], [5.694499, 0.851817, 10.570999], [3.796488, 2.546797, 9.700732], [5.696308, 4.251147, 8.813966], [5.695601, 1.680338, 8.047394], [7.596012, 3.405811, 7.164339], [3.796145, 0.863594, 6.242523], [5.697736, 2.580619, 5.634193], [5.993949, 5.021372, 15.015626], [7.596329, 6.806674, 16.228252], [5.722982, 8.503041, 16.91436], [5.713734, 5.955327, 17.79542], [7.596791, 7.668975, 18.666645], [7.59663, 5.104489, 19.510207], [7.599038, 5.945178, 0.882248], [1.897055, 7.682485, 1.787189], [1.89773, 5.11986, 2.670925], [7.590282, 6.841691, 3.283625], [7.595133, 4.263302, 4.45929], [7.596039, 6.801458, 13.792505], [1.869901, 8.497337, 13.13795], [5.711207, 5.963567, 12.205231], [7.595996, 7.67396, 11.345359], [7.59615, 5.098474, 10.555793], [5.694186, 6.804507, 9.686138], [7.596489, 8.502368, 8.816841], [7.59663, 5.930119, 8.046642], [1.895435, 7.656683, 7.16089], [5.697254, 5.107819, 6.24721], [7.596063, 6.828976, 5.633478], [3.795859, 5.023034, 15.021985]]}}, {"cell": "Σ5(210) tilt boundary with one S", "site": "interstitial, 7 neighbours at 2.22–2.44 Å and the next at 2.90", "energy_from_the_grain_eV": -1.804, "k_mesh": [4, 4, 2], "energy_eV": -565438.642939067, "stress_GPa": [[0.7701, 0.0012, 0.0024], [0.0012, 1.3443, 0.057], [0.0024, 0.057, -3.3402]], "total_site_moment_bohr_magnetons": 0.0, "start_made_by": "relaxation in the learned potential PET-OMat", "start_angstrom": {"symbols": ["Rh", "Rh", "Rh", "Rh", "Rh", "Rh", "Rh", "Rh", "Rh", "Rh", "Rh", "Rh", "Rh", "Rh", "Rh", "Rh", "Rh", "Rh", "Rh", "Rh", "Rh", "Rh", "Rh", "Rh", "Rh", "Rh", "Rh", "Rh", "Rh", "Rh", "Rh", "Rh", "Rh", "Rh", "Rh", "Rh", "Rh", "Rh", "Rh", "Rh", "Rh", "Rh", "Rh", "Rh", "Rh", "Rh", "Rh", "Rh", "Rh", "Rh", "Rh", "Rh", "Rh", "Rh", "Rh", "Rh", "Rh", "Rh", "Rh", "Rh", "Rh", "Rh", "Rh", "Rh", "Rh", "Rh", "Rh", "Rh", "Rh", "Rh", "Rh", "Rh", "Rh", "Rh", "Rh", "Rh", "Rh", "Rh", "Rh", "Rh", "Rh", "Rh", "Rh", "Rh", "Rh", "Rh", "Rh", "Rh", "S"], "cell": [[7.5994, 0.0, 0.0], [0.0, 8.496387, 0.0], [1.89985, 0.849639, 19.427952]], "positions": [[7.595554, 0.813849, 14.999332], [1.967309, 2.55006, 16.235176], [7.596832, 4.295083, 16.935373], [7.59749, 1.696725, 17.803946], [1.904249, 3.439352, 18.684782], [9.488697, 0.874631, 19.487879], [1.897912, 1.711921, 0.874713], [3.799853, 3.444733, 1.773596], [3.79714, 0.880556, 2.641831], [1.898018, 2.610332, 3.285058], [1.89673, 8.512693, 4.458509], [1.970386, 2.474867, 13.783983], [3.795177, 4.229349, 13.138324], [7.595634, 1.658023, 12.222618], [1.900518, 3.395426, 11.350206], [1.887541, 0.816869, 10.588594], [7.595454, 2.526256, 9.71221], [1.894294, 4.22615, 8.833973], [1.896443, 1.650775, 8.064816], [3.796414, 3.378815, 7.176774], [7.595477, 0.834502, 6.267694], [1.895676, 2.547607, 5.642344], [1.986708, 5.180484, 15.02182], [3.797283, 6.804684, 16.214017], [1.908074, 8.502912, 16.912254], [1.893225, 5.971567, 17.764156], [3.797625, 7.677186, 18.657683], [3.797811, 5.131157, 19.489949], [3.799094, 5.963409, 0.870444], [5.698046, 7.687433, 1.769416], [5.698043, 5.134827, 2.667314], [3.796557, 6.858247, 3.282902], [3.794512, 4.262346, 4.459458], [3.796166, 6.747276, 13.811775], [5.681699, 8.447543, 13.158746], [1.889419, 5.929181, 12.254184], [3.795492, 7.632289, 11.371739], [3.795606, 5.075767, 10.590846], [1.89265, 6.770203, 9.7152], [3.796011, 8.470786, 8.83728], [3.796096, 5.90188, 8.067072], [5.694963, 7.626438, 7.177853], [1.898339, 5.08349, 6.26389], [3.795383, 6.797103, 5.639615], [3.795521, 0.884795, 15.023829], [5.627375, 2.551045, 16.233728], [3.796584, 4.282438, 16.935693], [3.797947, 1.688187, 17.810527], [5.690725, 3.439362, 18.684434], [5.706388, 0.874614, 19.487914], [5.697487, 1.716882, 0.874852], [7.595952, 3.444846, 1.773797], [7.59867, 0.880698, 2.641321], [5.697775, 2.6099, 3.285297], [5.696838, 8.509652, 4.459841], [5.621136, 2.475305, 13.783303], [7.595004, 4.232227, 13.152069], [3.795919, 1.651067, 12.199167], [5.690633, 3.395769, 11.349737], [5.703983, 0.816739, 10.588851], [3.795635, 2.524657, 9.708761], [5.697755, 4.226297, 8.83357], [5.695382, 1.650762, 8.065397], [7.595956, 3.378942, 7.17805], [3.796171, 0.834497, 6.267927], [5.695878, 2.546875, 5.641802], [5.605755, 5.181041, 15.021742], [7.596967, 6.818148, 16.203548], [5.686016, 8.502973, 16.911934], [5.702079, 5.970918, 17.76414], [7.597125, 7.680977, 18.655189], [7.597157, 5.135971, 19.506825], [7.595864, 5.962666, 0.869602], [1.898013, 7.688285, 1.768139], [1.898037, 5.131064, 2.638314], [7.598916, 6.858472, 3.282886], [7.598817, 4.261416, 4.461413], [7.596227, 6.761563, 13.828323], [1.910381, 8.447949, 13.157507], [5.702755, 5.928901, 12.254365], [7.595343, 7.637515, 11.375259], [7.595365, 5.076052, 10.579961], [5.698602, 6.770228, 9.715447], [7.595535, 8.470601, 8.835305], [7.595456, 5.905727, 8.049737], [1.897659, 7.626516, 7.178233], [5.693618, 5.083294, 6.263766], [7.595757, 6.798135, 5.638788], [7.59695, 3.095672, 15.054547]]}, "relaxed_by_dft_angstrom": {"symbols": ["Rh", "Rh", "Rh", "Rh", "Rh", "Rh", "Rh", "Rh", "Rh", "Rh", "Rh", "Rh", "Rh", "Rh", "Rh", "Rh", "Rh", "Rh", "Rh", "Rh", "Rh", "Rh", "Rh", "Rh", "Rh", "Rh", "Rh", "Rh", "Rh", "Rh", "Rh", "Rh", "Rh", "Rh", "Rh", "Rh", "Rh", "Rh", "Rh", "Rh", "Rh", "Rh", "Rh", "Rh", "Rh", "Rh", "Rh", "Rh", "Rh", "Rh", "Rh", "Rh", "Rh", "Rh", "Rh", "Rh", "Rh", "Rh", "Rh", "Rh", "Rh", "Rh", "Rh", "Rh", "Rh", "Rh", "Rh", "Rh", "Rh", "Rh", "Rh", "Rh", "Rh", "Rh", "Rh", "Rh", "Rh", "Rh", "Rh", "Rh", "Rh", "Rh", "Rh", "Rh", "Rh", "Rh", "Rh", "Rh", "S"], "cell": [[7.5994, 0.0, 0.0], [0.0, 8.496387, 0.0], [1.89985, 0.849639, 19.427952]], "positions": [[7.5962, 0.806043, 14.988266], [1.975554, 2.55343, 16.233604], [7.596602, 4.294615, 16.93961], [7.596734, 1.702429, 17.801938], [1.907721, 3.445417, 18.685374], [9.487136, 0.877189, 19.490735], [1.897134, 1.711959, 0.876811], [3.799452, 3.451395, 1.77714], [3.79663, 0.884505, 2.646181], [1.897324, 2.616696, 3.284065], [1.897323, 8.514768, 4.460594], [1.980233, 2.46647, 13.783796], [3.796269, 4.231728, 13.141051], [7.59589, 1.654809, 12.228957], [1.904789, 3.390713, 11.349714], [1.886524, 0.813283, 10.588117], [7.595982, 2.523275, 9.710673], [1.894775, 4.223067, 8.831427], [1.897944, 1.646502, 8.064842], [3.796468, 3.377804, 7.175817], [7.596314, 0.830186, 6.26269], [1.896531, 2.544218, 5.641911], [1.992565, 5.199608, 15.023138], [3.79697, 6.81139, 16.218668], [1.905808, 8.504726, 16.91535], [1.893123, 5.972239, 17.764222], [3.797459, 7.683783, 18.657581], [3.797523, 5.137839, 19.493311], [3.803197, 5.966015, 0.872752], [5.697326, 7.692099, 1.773041], [5.697955, 5.140452, 2.671449], [3.79464, 6.863925, 3.283471], [3.794303, 4.264335, 4.457308], [3.79611, 6.750741, 13.808998], [5.682464, 8.441477, 13.151969], [1.890991, 5.925079, 12.257736], [3.795717, 7.630705, 11.370213], [3.796098, 5.075273, 10.59275], [1.890132, 6.766153, 9.713635], [3.796368, 8.467691, 8.838816], [3.796614, 5.897735, 8.069571], [5.694641, 7.624312, 7.175922], [1.89862, 5.080117, 6.262536], [3.795701, 6.793738, 5.639609], [3.796577, 0.859881, 15.025187], [5.618607, 2.55302, 16.233702], [3.797311, 4.29071, 16.938524], [3.796975, 1.693314, 17.801557], [5.686589, 3.445296, 18.685776], [5.706589, 0.877574, 19.491175], [5.697311, 1.718648, 0.876408], [7.594576, 3.452003, 1.775763], [7.597832, 0.885834, 2.644463], [5.697585, 2.618298, 3.285481], [5.696506, 8.51083, 4.458752], [5.612078, 2.466382, 13.784028], [7.596168, 4.222333, 13.142945], [3.796226, 1.647869, 12.20833], [5.687321, 3.390669, 11.34967], [5.705724, 0.813102, 10.588395], [3.796239, 2.519867, 9.706382], [5.697915, 4.223373, 8.830994], [5.694821, 1.645814, 8.065919], [7.595723, 3.377565, 7.176267], [3.79593, 0.831387, 6.263413], [5.695676, 2.54151, 5.641986], [5.600369, 5.199767, 15.020921], [7.597104, 6.830526, 16.204595], [5.688218, 8.504313, 16.915791], [5.701084, 5.972377, 17.763911], [7.596571, 7.686875, 18.655332], [7.596471, 5.129302, 19.493829], [7.590629, 5.964919, 0.871488], [1.896914, 7.693587, 1.764488], [1.896987, 5.135389, 2.637454], [7.599642, 6.867148, 3.283592], [7.599403, 4.263713, 4.459651], [7.595393, 6.761948, 13.829273], [1.910152, 8.4414, 13.152824], [5.700926, 5.925189, 12.257255], [7.596043, 7.635583, 11.374513], [7.595671, 5.062448, 10.593124], [5.702329, 6.766678, 9.713594], [7.596035, 8.466392, 8.831219], [7.595683, 5.90296, 8.049984], [1.898071, 7.624524, 7.176475], [5.69412, 5.079728, 6.259767], [7.596533, 6.792454, 5.637143], [7.596228, 3.091994, 15.057486]]}}, {"cell": "Σ5(210) tilt boundary with one S", "site": "in place of one Rh, 0.3 Å from site 1, with like sites only 2.37 Å apart, 5 neighbours at 2.26–2.39 Å and the next at 2.76", "energy_from_the_grain_eV": -1.768, "k_mesh": [4, 4, 2], "energy_eV": -559023.3924978325, "stress_GPa": [[2.6654, 0.0017, -0.0004], [0.0017, 2.9395, 0.0926], [-0.0004, 0.0926, 0.876]], "total_site_moment_bohr_magnetons": 0.0, "start_made_by": "relaxation in the learned potential PET-OMat", "start_angstrom": {"symbols": ["Rh", "Rh", "Rh", "Rh", "Rh", "Rh", "Rh", "Rh", "Rh", "Rh", "Rh", "Rh", "Rh", "Rh", "Rh", "Rh", "Rh", "Rh", "Rh", "Rh", "Rh", "Rh", "Rh", "Rh", "Rh", "Rh", "Rh", "Rh", "Rh", "Rh", "Rh", "Rh", "Rh", "Rh", "Rh", "Rh", "Rh", "Rh", "Rh", "Rh", "Rh", "Rh", "Rh", "Rh", "Rh", "Rh", "Rh", "Rh", "Rh", "Rh", "Rh", "Rh", "Rh", "Rh", "Rh", "Rh", "Rh", "Rh", "Rh", "Rh", "Rh", "Rh", "Rh", "Rh", "Rh", "Rh", "Rh", "Rh", "Rh", "Rh", "Rh", "Rh", "Rh", "Rh", "Rh", "S", "Rh", "Rh", "Rh", "Rh", "Rh", "Rh", "Rh", "Rh", "Rh", "Rh", "Rh", "Rh"], "cell": [[7.5994, 0.0, 0.0], [0.0, 8.496387, 0.0], [1.89985, 0.849639, 19.427952]], "positions": [[7.596458, 0.842213, 15.013223], [1.89769, 2.537833, 16.205947], [7.597208, 4.264558, 16.871634], [7.596075, 1.699452, 17.740847], [1.898121, 3.42855, 18.643453], [9.497305, 0.873482, 19.457508], [1.904574, 1.714136, 0.849151], [3.798266, 3.422435, 1.745885], [3.797733, 0.851624, 2.604228], [1.911515, 2.576466, 3.274998], [1.988345, 8.580354, 4.508473], [1.894709, 2.522173, 13.828401], [3.795161, 4.243426, 13.193608], [7.596016, 1.692686, 12.275381], [1.894757, 3.419347, 11.383479], [1.901539, 0.84257, 10.605415], [7.595378, 2.544893, 9.731449], [1.889603, 4.249764, 8.833698], [1.892039, 1.665152, 8.072421], [3.796361, 3.40036, 7.190197], [7.595842, 0.829593, 6.249796], [1.902653, 2.566564, 5.651806], [1.893694, 5.092797, 15.019359], [3.794163, 6.790555, 16.2048], [1.897881, 8.509571, 16.879604], [1.897967, 5.955338, 17.746842], [3.800509, 7.670901, 18.646334], [3.791969, 5.120325, 19.465695], [3.797432, 5.958384, 0.858762], [5.705534, 7.664099, 1.807072], [5.686316, 5.087703, 2.66792], [3.797013, 6.811577, 3.294701], [3.796342, 4.243575, 4.470312], [3.795802, 6.76602, 13.829192], [5.694127, 8.490766, 13.191462], [1.895654, 5.945166, 12.272603], [3.795673, 7.660711, 11.383369], [3.79527, 5.095565, 10.607116], [1.890185, 6.790606, 9.710076], [3.796316, 8.478576, 8.835094], [3.795777, 5.915513, 8.066228], [5.73085, 7.631524, 7.141644], [1.888142, 5.101015, 6.238816], [3.79648, 6.818731, 5.651378], [3.794829, 0.843309, 15.016008], [5.697517, 2.540793, 16.19931], [3.797651, 4.264723, 16.871159], [3.79915, 1.69986, 17.740892], [5.697172, 3.42936, 18.632282], [5.697438, 0.868334, 19.441692], [5.690451, 1.71456, 0.848566], [7.597572, 3.4335, 1.76569], [7.597374, 0.881838, 2.686137], [5.683855, 2.576439, 3.274705], [5.605261, 8.579343, 4.507509], [5.69629, 2.521708, 13.824958], [7.595846, 4.247428, 13.176872], [3.795392, 1.695595, 12.277118], [5.696092, 3.419825, 11.381945], [5.689519, 0.842767, 10.605421], [3.795577, 2.544279, 9.728971], [5.702541, 4.249832, 8.833336], [5.700098, 1.665333, 8.072239], [7.596225, 3.391514, 7.187664], [3.796436, 0.851732, 6.30001], [5.68916, 2.566502, 5.65142], [5.697667, 5.091016, 15.013005], [7.601215, 6.789739, 16.204112], [5.697403, 8.507798, 16.862223], [5.697835, 5.95369, 17.737346], [7.594189, 7.670762, 18.645323], [7.603533, 5.120156, 19.465798], [7.597001, 5.956392, 0.908141], [1.888379, 7.663471, 1.808092], [1.910179, 5.08736, 2.666577], [7.594379, 7.080959, 3.025933], [7.595993, 4.138914, 4.489967], [7.594907, 6.76947, 13.826439], [1.897245, 8.490998, 13.191259], [5.69613, 5.945227, 12.271999], [7.594996, 7.664691, 11.37761], [7.595615, 5.1009, 10.585821], [5.70108, 6.790527, 9.709659], [7.595756, 8.483043, 8.827266], [7.596095, 5.94401, 7.983754], [1.862742, 7.631468, 7.142052], [5.704255, 5.10051, 6.238931], [7.594915, 6.771127, 5.262402]]}, "relaxed_by_dft_angstrom": {"symbols": ["Rh", "Rh", "Rh", "Rh", "Rh", "Rh", "Rh", "Rh", "Rh", "Rh", "Rh", "Rh", "Rh", "Rh", "Rh", "Rh", "Rh", "Rh", "Rh", "Rh", "Rh", "Rh", "Rh", "Rh", "Rh", "Rh", "Rh", "Rh", "Rh", "Rh", "Rh", "Rh", "Rh", "Rh", "Rh", "Rh", "Rh", "Rh", "Rh", "Rh", "Rh", "Rh", "Rh", "Rh", "Rh", "Rh", "Rh", "Rh", "Rh", "Rh", "Rh", "Rh", "Rh", "Rh", "Rh", "Rh", "Rh", "Rh", "Rh", "Rh", "Rh", "Rh", "Rh", "Rh", "Rh", "Rh", "Rh", "Rh", "Rh", "Rh", "Rh", "Rh", "Rh", "Rh", "Rh", "S", "Rh", "Rh", "Rh", "Rh", "Rh", "Rh", "Rh", "Rh", "Rh", "Rh", "Rh", "Rh"], "cell": [[7.5994, 0.0, 0.0], [0.0, 8.496387, 0.0], [1.89985, 0.849639, 19.427952]], "positions": [[7.597456, 0.840458, 15.012969], [1.89665, 2.535763, 16.205932], [7.599265, 4.261738, 16.871251], [7.595414, 1.696858, 17.737795], [1.897678, 3.430756, 18.64127], [9.496491, 0.869949, 19.459132], [1.903134, 1.710412, 0.849693], [3.796828, 3.432396, 1.755841], [3.797295, 0.849266, 2.60825], [1.917506, 2.574668, 3.276123], [1.985049, 8.578446, 4.517689], [1.895716, 2.525377, 13.828466], [3.797697, 4.244438, 13.191283], [7.596386, 1.691912, 12.276959], [1.896435, 3.419853, 11.381089], [1.902962, 0.844175, 10.604694], [7.596223, 2.547054, 9.731573], [1.887866, 4.250861, 8.830477], [1.894944, 1.666243, 8.07338], [3.796468, 3.403573, 7.186766], [7.596157, 0.834257, 6.247925], [1.903476, 2.569078, 5.65508], [1.893891, 5.093699, 15.014304], [3.794436, 6.787199, 16.204503], [1.89663, 8.508611, 16.878529], [1.897361, 5.95732, 17.747426], [3.800356, 7.667994, 18.643102], [3.792844, 5.117031, 19.469664], [3.797019, 5.957693, 0.855509], [5.702419, 7.666899, 1.801248], [5.689837, 5.088465, 2.670863], [3.797232, 6.80638, 3.298648], [3.796651, 4.251466, 4.475154], [3.795849, 6.767359, 13.830085], [5.694314, 8.492104, 13.190762], [1.895718, 5.945136, 12.274818], [3.79613, 7.661974, 11.381448], [3.796, 5.098339, 10.606169], [1.889805, 6.791612, 9.708603], [3.796423, 8.48252, 8.836131], [3.796366, 5.918358, 8.068496], [5.729883, 7.638615, 7.137868], [1.887524, 5.101462, 6.237636], [3.796166, 6.813212, 5.654055], [3.795224, 0.841254, 15.016622], [5.6978, 2.542737, 16.199021], [3.794048, 4.262447, 16.868961], [3.798092, 1.697537, 17.738054], [5.696433, 3.427706, 18.635123], [5.696746, 0.869532, 19.443995], [5.690577, 1.710617, 0.849494], [7.59689, 3.427141, 1.765273], [7.596707, 0.874317, 2.686629], [5.676673, 2.574978, 3.276037], [5.608486, 8.578349, 4.517692], [5.696081, 2.522821, 13.825907], [7.594558, 4.248481, 13.176878], [3.795636, 1.695295, 12.281752], [5.695834, 3.421369, 11.380272], [5.689411, 0.844977, 10.605123], [3.795982, 2.547274, 9.730884], [5.704873, 4.25076, 8.830552], [5.698211, 1.666632, 8.073589], [7.59611, 3.39652, 7.182447], [3.796484, 0.852039, 6.293734], [5.689594, 2.568749, 5.654949], [5.698582, 5.092637, 15.014864], [7.599427, 6.78509, 16.203286], [5.697195, 8.506201, 16.862392], [5.696683, 5.949662, 17.740487], [7.593381, 7.667784, 18.642548], [7.601035, 5.116959, 19.469367], [7.596582, 5.95088, 0.894805], [1.891845, 7.667199, 1.80137], [1.904327, 5.088478, 2.671807], [7.59704, 7.05612, 3.017668], [7.596416, 4.134378, 4.491085], [7.595906, 6.771947, 13.826014], [1.898178, 8.491657, 13.190347], [5.696435, 5.947179, 12.272964], [7.595783, 7.665692, 11.375849], [7.596027, 5.09992, 10.589988], [5.702438, 6.791498, 9.707118], [7.595876, 8.48592, 8.824779], [7.596008, 5.945441, 7.989231], [1.862673, 7.638087, 7.13773], [5.70507, 5.101701, 6.236967], [7.59609, 6.780511, 5.264676]]}}, {"cell": "clean Σ9(221) tilt boundary", "k_mesh": [4, 4, 2], "energy_eV": -615856.3910071611, "stress_GPa": [[0.2942, -0.0, -0.0], [-0.0, -0.4854, -0.0], [-0.0, -0.0, -0.7075]], "total_site_moment_bohr_magnetons": 0.0, "start_made_by": "relaxation in the learned potential PET-OMat", "start_angstrom": {"symbols": ["Rh", "Rh", "Rh", "Rh", "Rh", "Rh", "Rh", "Rh", "Rh", "Rh", "Rh", "Rh", "Rh", "Rh", "Rh", "Rh", "Rh", "Rh", "Rh", "Rh", "Rh", "Rh", "Rh", "Rh", "Rh", "Rh", "Rh", "Rh", "Rh", "Rh", "Rh", "Rh", "Rh", "Rh", "Rh", "Rh", "Rh", "Rh", "Rh", "Rh", "Rh", "Rh", "Rh", "Rh", "Rh", "Rh", "Rh", "Rh", "Rh", "Rh", "Rh", "Rh", "Rh", "Rh", "Rh", "Rh", "Rh", "Rh", "Rh", "Rh", "Rh", "Rh", "Rh", "Rh", "Rh", "Rh", "Rh", "Rh", "Rh", "Rh", "Rh", "Rh", "Rh", "Rh", "Rh", "Rh", "Rh", "Rh", "Rh", "Rh", "Rh", "Rh", "Rh", "Rh", "Rh", "Rh", "Rh", "Rh", "Rh", "Rh", "Rh", "Rh", "Rh", "Rh", "Rh", "Rh"], "cell": [[8.060381, -0.0, -0.0], [-0.0, 8.060381, -0.0], [0.0, 0.0, 20.782022]], "positions": [[3.3586, 7.579174, 16.051456], [4.701997, 1.852554, 16.621307], [3.3586, 4.03587, 17.299337], [4.701997, 6.291034, 17.965432], [3.3586, 0.482644, 18.555604], [4.701997, 2.700612, 19.188815], [3.3586, 4.92499, 19.835748], [4.701997, 7.198304, 20.455529], [0.671807, 1.362302, 0.320441], [2.015203, 3.58027, 0.953652], [0.671807, 5.832261, 1.543824], [2.015203, 0.027043, 2.209919], [0.671807, 2.21036, 2.887949], [2.015203, 4.54412, 3.4578], [0.671807, 6.694467, 4.010562], [2.015203, 2.664277, 5.107683], [2.015203, 5.428828, 15.498694], [3.3586, 1.398637, 14.401573], [2.015203, 3.548984, 13.848811], [3.3586, 5.882744, 13.27896], [2.015203, 8.066061, 12.600929], [3.3586, 2.260843, 11.934835], [2.015203, 4.512834, 11.344663], [3.3586, 6.730802, 10.711452], [2.015203, 0.8948, 10.064519], [3.3586, 3.168114, 9.444737], [2.015203, 5.392493, 8.797804], [3.3586, 7.61046, 8.164593], [2.015203, 1.80207, 7.574421], [3.3586, 4.057234, 6.908327], [2.015203, 6.240551, 6.230296], [3.3586, 0.51393, 5.660445], [6.045394, 7.579174, 16.051456], [7.388791, 1.852554, 16.621307], [6.045394, 4.03587, 17.299337], [7.388791, 6.291034, 17.965432], [6.045394, 0.482644, 18.555604], [7.388791, 2.700612, 19.188815], [6.045394, 4.92499, 19.835748], [7.388791, 7.198304, 20.455529], [3.3586, 1.362302, 0.320441], [4.701997, 3.58027, 0.953652], [3.3586, 5.832261, 1.543824], [4.701997, 0.027043, 2.209919], [3.3586, 2.21036, 2.887949], [4.701997, 4.54412, 3.4578], [3.3586, 6.694467, 4.010562], [4.701997, 2.664277, 5.107683], [4.701997, 5.428828, 15.498694], [6.045394, 1.398637, 14.401573], [4.701997, 3.548984, 13.848811], [6.045394, 5.882744, 13.27896], [4.701997, 8.066061, 12.600929], [6.045394, 2.260843, 11.934835], [4.701997, 4.512834, 11.344663], [6.045394, 6.730802, 10.711452], [4.701997, 0.8948, 10.064519], [6.045394, 3.168114, 9.444737], [4.701997, 5.392493, 8.797804], [6.045394, 7.61046, 8.164593], [4.701997, 1.80207, 7.574421], [6.045394, 4.057234, 6.908327], [4.701997, 6.240551, 6.230296], [6.045394, 0.51393, 5.660445], [0.671807, 7.579174, 16.051456], [2.015203, 1.852554, 16.621307], [0.671807, 4.03587, 17.299337], [2.015203, 6.291034, 17.965432], [0.671807, 0.482644, 18.555604], [2.015203, 2.700612, 19.188815], [0.671807, 4.92499, 19.835748], [2.015203, 7.198304, 20.455529], [6.045394, 1.362302, 0.320441], [7.388791, 3.58027, 0.953652], [6.045394, 5.832261, 1.543824], [7.388791, 0.027043, 2.209919], [6.045394, 2.21036, 2.887949], [7.388791, 4.54412, 3.4578], [6.045394, 6.694467, 4.010562], [7.388791, 2.664277, 5.107683], [7.388791, 5.428828, 15.498694], [0.671807, 1.398637, 14.401573], [7.388791, 3.548984, 13.848811], [0.671807, 5.882744, 13.27896], [7.388791, 8.066061, 12.600929], [0.671807, 2.260843, 11.934835], [7.388791, 4.512834, 11.344663], [0.671807, 6.730802, 10.711452], [7.388791, 0.8948, 10.064519], [0.671807, 3.168114, 9.444737], [7.388791, 5.392493, 8.797804], [0.671807, 7.61046, 8.164593], [7.388791, 1.80207, 7.574421], [0.671807, 4.057234, 6.908327], [7.388791, 6.240551, 6.230296], [0.671807, 0.51393, 5.660445]]}, "relaxed_by_dft_angstrom": {"symbols": ["Rh", "Rh", "Rh", "Rh", "Rh", "Rh", "Rh", "Rh", "Rh", "Rh", "Rh", "Rh", "Rh", "Rh", "Rh", "Rh", "Rh", "Rh", "Rh", "Rh", "Rh", "Rh", "Rh", "Rh", "Rh", "Rh", "Rh", "Rh", "Rh", "Rh", "Rh", "Rh", "Rh", "Rh", "Rh", "Rh", "Rh", "Rh", "Rh", "Rh", "Rh", "Rh", "Rh", "Rh", "Rh", "Rh", "Rh", "Rh", "Rh", "Rh", "Rh", "Rh", "Rh", "Rh", "Rh", "Rh", "Rh", "Rh", "Rh", "Rh", "Rh", "Rh", "Rh", "Rh", "Rh", "Rh", "Rh", "Rh", "Rh", "Rh", "Rh", "Rh", "Rh", "Rh", "Rh", "Rh", "Rh", "Rh", "Rh", "Rh", "Rh", "Rh", "Rh", "Rh", "Rh", "Rh", "Rh", "Rh", "Rh", "Rh", "Rh", "Rh", "Rh", "Rh", "Rh", "Rh"], "cell": [[8.060381, 0.0, 0.0], [0.0, 8.060381, 0.0], [0.0, 0.0, 20.782022]], "positions": [[3.3586, 7.581341, 16.048625], [4.701997, 1.863163, 16.630248], [3.3586, 4.046292, 17.308897], [4.701997, 6.29341, 17.966564], [3.3586, 0.483321, 18.555436], [4.701997, 2.701338, 19.191984], [3.3586, 4.923671, 19.841101], [4.701997, 7.199623, 20.450177], [0.671807, 1.361575, 0.317271], [2.015203, 3.579593, 0.95382], [0.671807, 5.829884, 1.542692], [2.015203, 0.016621, 2.200359], [0.671807, 2.199751, 2.879008], [2.015203, 4.541954, 3.460631], [0.671807, 6.699629, 4.013869], [2.015203, 2.669439, 5.104376], [2.015203, 5.423666, 15.495387], [3.3586, 1.393475, 14.40488], [2.015203, 3.551151, 13.851642], [3.3586, 5.893353, 13.270019], [2.015203, 8.076483, 12.59137], [3.3586, 2.26322, 11.933703], [2.015203, 4.513511, 11.344831], [3.3586, 6.731529, 10.708282], [2.015203, 0.893481, 10.059166], [3.3586, 3.169433, 9.45009], [2.015203, 5.391766, 8.800973], [3.3586, 7.609784, 8.164425], [2.015203, 1.799694, 7.575553], [3.3586, 4.046812, 6.917886], [2.015203, 6.229941, 6.239237], [3.3586, 0.511763, 5.657614], [6.045394, 7.581341, 16.048625], [7.388791, 1.863163, 16.630248], [6.045394, 4.046292, 17.308897], [7.388791, 6.29341, 17.966564], [6.045394, 0.483321, 18.555436], [7.388791, 2.701338, 19.191984], [6.045394, 4.923671, 19.841101], [7.388791, 7.199623, 20.450177], [3.3586, 1.361575, 0.317271], [4.701997, 3.579593, 0.95382], [3.3586, 5.829884, 1.542692], [4.701997, 0.016621, 2.200359], [3.3586, 2.199751, 2.879008], [4.701997, 4.541954, 3.460631], [3.3586, 6.699629, 4.013869], [4.701997, 2.669439, 5.104376], [4.701997, 5.423666, 15.495387], [6.045394, 1.393475, 14.40488], [4.701997, 3.551151, 13.851642], [6.045394, 5.893353, 13.270019], [4.701997, 8.076483, 12.59137], [6.045394, 2.26322, 11.933703], [4.701997, 4.513511, 11.344831], [6.045394, 6.731529, 10.708282], [4.701997, 0.893481, 10.059166], [6.045394, 3.169433, 9.45009], [4.701997, 5.391766, 8.800973], [6.045394, 7.609784, 8.164425], [4.701997, 1.799694, 7.575553], [6.045394, 4.046812, 6.917886], [4.701997, 6.229941, 6.239237], [6.045394, 0.511763, 5.657614], [0.671807, 7.581341, 16.048625], [2.015203, 1.863163, 16.630248], [0.671807, 4.046292, 17.308897], [2.015203, 6.29341, 17.966564], [0.671807, 0.483321, 18.555436], [2.015203, 2.701338, 19.191984], [0.671807, 4.923671, 19.841101], [2.015203, 7.199623, 20.450177], [6.045394, 1.361575, 0.317271], [7.388791, 3.579593, 0.95382], [6.045394, 5.829884, 1.542692], [7.388791, 0.016621, 2.200359], [6.045394, 2.199751, 2.879008], [7.388791, 4.541954, 3.460631], [6.045394, 6.699629, 4.013869], [7.388791, 2.669439, 5.104376], [7.388791, 5.423666, 15.495387], [0.671807, 1.393475, 14.40488], [7.388791, 3.551151, 13.851642], [0.671807, 5.893353, 13.270019], [7.388791, 8.076483, 12.59137], [0.671807, 2.26322, 11.933703], [7.388791, 4.513511, 11.344831], [0.671807, 6.731529, 10.708282], [7.388791, 0.893481, 10.059166], [0.671807, 3.169433, 9.45009], [7.388791, 5.391766, 8.800973], [0.671807, 7.609784, 8.164425], [7.388791, 1.799694, 7.575553], [0.671807, 4.046812, 6.917886], [7.388791, 6.229941, 6.239237], [0.671807, 0.511763, 5.657614]]}}, {"cell": "Σ9(221) tilt boundary with one S", "site": "interstitial, with like sites only 2.69 Å apart, 8 neighbours at 2.19–2.69 Å and the next at 3.44", "energy_from_the_grain_eV": -1.728, "k_mesh": [4, 4, 2], "energy_eV": -616762.9483846385, "stress_GPa": [[-1.3811, -0.0, -0.0], [-0.0, -2.5343, 0.2079], [-0.0, 0.2079, -4.0111]], "total_site_moment_bohr_magnetons": 0.0, "start_made_by": "relaxation in the learned potential PET-OMat", "start_angstrom": {"symbols": ["Rh", "Rh", "Rh", "Rh", "Rh", "Rh", "Rh", "Rh", "Rh", "Rh", "Rh", "Rh", "Rh", "Rh", "Rh", "Rh", "Rh", "Rh", "Rh", "Rh", "Rh", "Rh", "Rh", "Rh", "Rh", "Rh", "Rh", "Rh", "Rh", "Rh", "Rh", "Rh", "Rh", "Rh", "Rh", "Rh", "Rh", "Rh", "Rh", "Rh", "Rh", "Rh", "Rh", "Rh", "Rh", "Rh", "Rh", "Rh", "Rh", "Rh", "Rh", "Rh", "Rh", "Rh", "Rh", "Rh", "Rh", "Rh", "Rh", "Rh", "Rh", "Rh", "Rh", "Rh", "Rh", "Rh", "Rh", "Rh", "Rh", "Rh", "Rh", "Rh", "Rh", "Rh", "Rh", "Rh", "Rh", "Rh", "Rh", "Rh", "Rh", "Rh", "Rh", "Rh", "Rh", "Rh", "Rh", "Rh", "Rh", "Rh", "Rh", "Rh", "Rh", "Rh", "Rh", "Rh", "S"], "cell": [[8.060381, 0.0, 0.0], [0.0, 8.060381, 0.0], [0.0, 0.0, 20.782022]], "positions": [[3.359074, 7.592356, 16.048484], [4.703134, 1.886736, 16.614553], [3.359074, 4.067828, 17.29272], [4.704008, 6.312412, 17.950866], [3.359074, 0.502589, 18.533843], [4.704038, 2.717217, 19.157692], [3.359074, 4.940348, 19.806335], [4.708484, 7.221378, 20.418057], [0.668732, 1.385119, 0.28008], [2.020546, 3.59279, 0.893453], [0.668677, 5.855282, 1.501707], [1.996084, 0.033122, 2.148964], [0.667241, 2.213506, 2.838709], [1.946987, 4.515138, 3.352296], [0.649333, 6.742455, 3.992051], [1.981368, 2.602005, 5.092547], [2.014945, 5.446816, 15.493714], [3.359074, 1.384825, 14.415842], [2.014203, 3.544399, 13.891742], [3.359074, 5.877345, 13.282543], [2.014178, 8.060456, 12.619002], [3.359074, 2.245648, 11.988552], [2.015142, 4.496855, 11.379916], [3.359074, 6.715256, 10.742919], [2.013025, 0.8814, 10.106325], [3.359074, 3.141532, 9.525074], [2.009621, 5.369543, 8.859603], [3.359074, 7.59843, 8.232203], [2.003302, 1.77739, 7.639623], [3.359074, 3.965045, 7.023531], [1.977165, 6.277376, 6.305652], [3.359074, 0.541139, 5.764464], [6.046632, 7.593986, 16.045131], [7.389265, 1.891156, 16.611986], [6.04606, 4.066012, 17.291638], [7.389265, 6.312021, 17.952448], [6.045571, 0.505688, 18.530056], [7.389265, 2.723968, 19.163787], [6.048443, 4.941719, 19.814565], [7.389265, 7.227222, 20.412864], [3.359074, 1.382864, 0.281205], [4.697602, 3.59279, 0.893453], [3.359074, 5.869132, 1.467062], [4.722064, 0.033122, 2.148964], [3.359074, 2.207511, 2.840923], [4.771162, 4.515138, 3.352296], [3.359074, 6.924227, 3.980488], [4.736781, 2.602005, 5.092547], [4.703203, 5.446816, 15.493714], [6.046409, 1.387421, 14.411887], [4.703946, 3.544399, 13.891742], [6.046704, 5.880518, 13.282303], [4.70397, 8.060456, 12.619002], [6.045886, 2.256652, 11.966506], [4.703006, 4.496855, 11.379916], [6.047743, 6.714841, 10.737637], [4.705124, 0.8814, 10.106325], [6.047067, 3.156892, 9.48849], [4.708527, 5.369543, 8.859603], [6.058679, 7.598752, 8.225985], [4.714846, 1.77739, 7.639623], [6.074571, 4.011905, 6.95109], [4.740984, 6.277376, 6.305652], [6.052177, 0.479666, 5.726071], [0.671516, 7.593986, 16.045131], [2.015014, 1.886736, 16.614553], [0.672089, 4.066012, 17.291638], [2.014141, 6.312412, 17.950866], [0.672578, 0.505688, 18.530056], [2.014111, 2.717217, 19.157692], [0.669706, 4.941719, 19.814565], [2.009665, 7.221378, 20.418057], [6.049416, 1.385119, 0.28008], [7.389265, 3.598825, 0.927209], [6.049471, 5.855282, 1.501707], [7.389265, 0.042527, 2.167456], [6.050908, 2.213506, 2.838709], [7.389265, 4.559992, 3.457043], [6.068816, 6.742455, 3.992051], [7.389265, 2.639411, 5.098566], [7.389265, 5.445964, 15.493897], [0.67174, 1.387421, 14.411887], [7.389265, 3.544263, 13.889415], [0.671445, 5.880518, 13.282303], [7.389265, 8.062476, 12.617866], [0.672263, 2.256652, 11.966506], [7.389265, 4.500129, 11.378813], [0.670406, 6.714841, 10.737637], [7.389265, 0.894007, 10.113513], [0.671081, 3.156892, 9.48849], [7.389265, 5.369895, 8.828389], [0.65947, 7.598752, 8.225985], [7.389265, 1.786333, 7.61484], [0.643577, 4.011905, 6.95109], [7.389265, 6.211725, 6.253434], [0.665971, 0.479666, 5.726071], [3.359074, 4.903079, 5.030509]]}, "relaxed_by_dft_angstrom": {"symbols": ["Rh", "Rh", "Rh", "Rh", "Rh", "Rh", "Rh", "Rh", "Rh", "Rh", "Rh", "Rh", "Rh", "Rh", "Rh", "Rh", "Rh", "Rh", "Rh", "Rh", "Rh", "Rh", "Rh", "Rh", "Rh", "Rh", "Rh", "Rh", "Rh", "Rh", "Rh", "Rh", "Rh", "Rh", "Rh", "Rh", "Rh", "Rh", "Rh", "Rh", "Rh", "Rh", "Rh", "Rh", "Rh", "Rh", "Rh", "Rh", "Rh", "Rh", "Rh", "Rh", "Rh", "Rh", "Rh", "Rh", "Rh", "Rh", "Rh", "Rh", "Rh", "Rh", "Rh", "Rh", "Rh", "Rh", "Rh", "Rh", "Rh", "Rh", "Rh", "Rh", "Rh", "Rh", "Rh", "Rh", "Rh", "Rh", "Rh", "Rh", "Rh", "Rh", "Rh", "Rh", "Rh", "Rh", "Rh", "Rh", "Rh", "Rh", "Rh", "Rh", "Rh", "Rh", "Rh", "Rh", "S"], "cell": [[8.060381, 0.0, 0.0], [0.0, 8.060381, 0.0], [0.0, 0.0, 20.782022]], "positions": [[3.359074, 7.587232, 16.042263], [4.704048, 1.883241, 16.613513], [3.359074, 4.063679, 17.287601], [4.704256, 6.312122, 17.949936], [3.359074, 0.498435, 18.534482], [4.70409, 2.712626, 19.153402], [3.359074, 4.939255, 19.800771], [4.709753, 7.221576, 20.417786], [0.667372, 1.38323, 0.281724], [2.020178, 3.592969, 0.888254], [0.672501, 5.852348, 1.501366], [1.993828, 0.035802, 2.151652], [0.673828, 2.216857, 2.842974], [1.953334, 4.514483, 3.352652], [0.649843, 6.746218, 3.984637], [1.97483, 2.601199, 5.103214], [2.013532, 5.443889, 15.494654], [3.359074, 1.388163, 14.418578], [2.014461, 3.545414, 13.888086], [3.359074, 5.875775, 13.286073], [2.014301, 8.05967, 12.623245], [3.359074, 2.246203, 11.992941], [2.015363, 4.497912, 11.379738], [3.359074, 6.717456, 10.748556], [2.012485, 0.883969, 10.108337], [3.359074, 3.14038, 9.520231], [2.010695, 5.37109, 8.861077], [3.359074, 7.604303, 8.23991], [2.000929, 1.774052, 7.637158], [3.359074, 3.96519, 7.013161], [1.979743, 6.280458, 6.308001], [3.359074, 0.540943, 5.757737], [6.046995, 7.591871, 16.039392], [7.389265, 1.888982, 16.616799], [6.046179, 4.063445, 17.291713], [7.389265, 6.311206, 17.949558], [6.04592, 0.502689, 18.526924], [7.389265, 2.720911, 19.16527], [6.048506, 4.93913, 19.810227], [7.389265, 7.221709, 20.413361], [3.359074, 1.383379, 0.280225], [4.69797, 3.592969, 0.888254], [3.359074, 5.867515, 1.468109], [4.724321, 0.035802, 2.151652], [3.359074, 2.212968, 2.839169], [4.764815, 4.514483, 3.352652], [3.359074, 6.918016, 3.976889], [4.743319, 2.601199, 5.103214], [4.704616, 5.443889, 15.494654], [6.048992, 1.393509, 14.413121], [4.703687, 3.545414, 13.888086], [6.045597, 5.881563, 13.283804], [4.703848, 8.05967, 12.623245], [6.045287, 2.257386, 11.968532], [4.702786, 4.497912, 11.379738], [6.048111, 6.717435, 10.739851], [4.705664, 0.883969, 10.108337], [6.045262, 3.155066, 9.487692], [4.707453, 5.37109, 8.861077], [6.06148, 7.597494, 8.229049], [4.717219, 1.774052, 7.637158], [6.077117, 4.015915, 6.953638], [4.738405, 6.280458, 6.308001], [6.054589, 0.479923, 5.721674], [0.671154, 7.591871, 16.039392], [2.014101, 1.883241, 16.613513], [0.67197, 4.063445, 17.291713], [2.013892, 6.312122, 17.949936], [0.672229, 0.502689, 18.526924], [2.014058, 2.712626, 19.153402], [0.669642, 4.93913, 19.810227], [2.008396, 7.221576, 20.417786], [6.050776, 1.38323, 0.281724], [7.389265, 3.602089, 0.929517], [6.045647, 5.852348, 1.501366], [7.389265, 0.046623, 2.163448], [6.044321, 2.216857, 2.842974], [7.389265, 4.569161, 3.464688], [6.068306, 6.746218, 3.984637], [7.389265, 2.645565, 5.099307], [7.389265, 5.442255, 15.494067], [0.669156, 1.393509, 14.413121], [7.389265, 3.548119, 13.88417], [0.672552, 5.881563, 13.283804], [7.389265, 8.060274, 12.623959], [0.672862, 2.257386, 11.968532], [7.389265, 4.49992, 11.377601], [0.670037, 6.717435, 10.739851], [7.389265, 0.898635, 10.1236], [0.672887, 3.155066, 9.487692], [7.389265, 5.371926, 8.829886], [0.656668, 7.597494, 8.229049], [7.389265, 1.779703, 7.620073], [0.641032, 4.015915, 6.953638], [7.389265, 6.207595, 6.241849], [0.66356, 0.479923, 5.721674], [3.359074, 4.907291, 5.03616]]}}, {"cell": "Σ9(221) tilt boundary with one S", "site": "in place of one Rh, 0.9 Å from site 1, with like sites only 2.69 Å apart, 5 neighbours at 2.22–2.26 Å and the next at 2.88", "energy_from_the_grain_eV": -1.254, "k_mesh": [4, 4, 2], "energy_eV": -610347.320602387, "stress_GPa": [[0.2199, -0.0, -0.0], [-0.0, -0.4856, 0.4025], [-0.0, 0.4025, -1.0329]], "total_site_moment_bohr_magnetons": 0.0, "start_made_by": "relaxation in the learned potential PET-OMat", "start_angstrom": {"symbols": ["Rh", "Rh", "Rh", "Rh", "Rh", "Rh", "Rh", "Rh", "Rh", "Rh", "Rh", "Rh", "Rh", "Rh", "Rh", "Rh", "S", "Rh", "Rh", "Rh", "Rh", "Rh", "Rh", "Rh", "Rh", "Rh", "Rh", "Rh", "Rh", "Rh", "Rh", "Rh", "Rh", "Rh", "Rh", "Rh", "Rh", "Rh", "Rh", "Rh", "Rh", "Rh", "Rh", "Rh", "Rh", "Rh", "Rh", "Rh", "Rh", "Rh", "Rh", "Rh", "Rh", "Rh", "Rh", "Rh", "Rh", "Rh", "Rh", "Rh", "Rh", "Rh", "Rh", "Rh", "Rh", "Rh", "Rh", "Rh", "Rh", "Rh", "Rh", "Rh", "Rh", "Rh", "Rh", "Rh", "Rh", "Rh", "Rh", "Rh", "Rh", "Rh", "Rh", "Rh", "Rh", "Rh", "Rh", "Rh", "Rh", "Rh", "Rh", "Rh", "Rh", "Rh", "Rh", "Rh"], "cell": [[8.060381, 0.0, 0.0], [0.0, 8.060381, 0.0], [0.0, 0.0, 20.782022]], "positions": [[3.388463, 7.542868, 16.027268], [4.715957, 1.817399, 16.643731], [3.352536, 4.009419, 17.298723], [4.701243, 6.240277, 17.971748], [3.361716, 0.437908, 18.557072], [4.69568, 2.667025, 19.192776], [3.357238, 4.886443, 19.837431], [4.70456, 7.161278, 20.453793], [0.671232, 1.326602, 0.323906], [2.016147, 3.545494, 0.956203], [0.672208, 5.799266, 1.546572], [2.016147, -0.023324, 2.183749], [0.673235, 2.160098, 2.891361], [2.016147, 4.519547, 3.449226], [0.674013, 6.673212, 4.020053], [2.016147, 2.68007, 5.107391], [2.016147, 6.074818, 15.010094], [3.313512, 1.481847, 14.416311], [2.016147, 3.867142, 14.90868], [3.400175, 5.9194, 13.251201], [2.016147, 8.151058, 12.564399], [3.336465, 2.305348, 11.939463], [2.016147, 4.526396, 11.350803], [3.357138, 6.762564, 10.70328], [2.016147, 0.921811, 10.049859], [3.355089, 3.194277, 9.447603], [2.016147, 5.417666, 8.798621], [3.360468, 7.632912, 8.159588], [2.016147, 1.814779, 7.569444], [3.360256, 4.063827, 6.914435], [2.016147, 6.252387, 6.258818], [3.358974, 0.520092, 5.637491], [6.046337, 7.559293, 16.034636], [7.376718, 1.817399, 16.643731], [6.046337, 3.997099, 17.325836], [7.391432, 6.240277, 17.971748], [6.046337, 0.436952, 18.55701], [7.396995, 2.667025, 19.192776], [6.046337, 4.883614, 19.852881], [7.388115, 7.161278, 20.453793], [3.361062, 1.326602, 0.323906], [4.701853, 3.5439, 0.959028], [3.360085, 5.799266, 1.546572], [4.70614, -0.01378, 2.199231], [3.359059, 2.160098, 2.891361], [4.702466, 4.519601, 3.449107], [3.358281, 6.673212, 4.020053], [4.702975, 2.678966, 5.107384], [4.752535, 5.34851, 15.512974], [6.046337, 1.423444, 14.412135], [4.701113, 3.564914, 13.800732], [6.046337, 5.916582, 13.261321], [4.703593, 8.12426, 12.59977], [6.046337, 2.27956, 11.928515], [4.703867, 4.52725, 11.322435], [6.046337, 6.760981, 10.711295], [4.697705, 0.922377, 10.059571], [6.046337, 3.178184, 9.429392], [4.70385, 5.414798, 8.800445], [6.046337, 7.644299, 8.181702], [4.701144, 1.815297, 7.56829], [6.046337, 4.064932, 6.912002], [4.705361, 6.253844, 6.251207], [6.046337, 0.5175, 5.643271], [0.643831, 7.542868, 16.027268], [2.016147, 1.798908, 16.68008], [0.679758, 4.009419, 17.298723], [2.016147, 6.244355, 17.976577], [0.670578, 0.437908, 18.557072], [2.016147, 2.65724, 19.211939], [0.675055, 4.886443, 19.837431], [2.016147, 7.159802, 20.444455], [6.046337, 1.335479, 0.303118], [7.390821, 3.5439, 0.959028], [6.046337, 5.798183, 1.546494], [7.386534, -0.01378, 2.199231], [6.046337, 2.162155, 2.890439], [7.390209, 4.519601, 3.449107], [6.046337, 6.672678, 4.020697], [7.3897, 2.678966, 5.107384], [7.34014, 5.34851, 15.512974], [0.718782, 1.481847, 14.416311], [7.391562, 3.564914, 13.800732], [0.632119, 5.9194, 13.251201], [7.389081, 8.12426, 12.59977], [0.695829, 2.305348, 11.939463], [7.388808, 4.52725, 11.322435], [0.675156, 6.762564, 10.70328], [7.39497, 0.922377, 10.059571], [0.677205, 3.194277, 9.447603], [7.388824, 5.414798, 8.800445], [0.671826, 7.632912, 8.159588], [7.391531, 1.815297, 7.56829], [0.672038, 4.063827, 6.914435], [7.387314, 6.253844, 6.251207], [0.67332, 0.520092, 5.637491]]}, "relaxed_by_dft_angstrom": {"symbols": ["Rh", "Rh", "Rh", "Rh", "Rh", "Rh", "Rh", "Rh", "Rh", "Rh", "Rh", "Rh", "Rh", "Rh", "Rh", "Rh", "S", "Rh", "Rh", "Rh", "Rh", "Rh", "Rh", "Rh", "Rh", "Rh", "Rh", "Rh", "Rh", "Rh", "Rh", "Rh", "Rh", "Rh", "Rh", "Rh", "Rh", "Rh", "Rh", "Rh", "Rh", "Rh", "Rh", "Rh", "Rh", "Rh", "Rh", "Rh", "Rh", "Rh", "Rh", "Rh", "Rh", "Rh", "Rh", "Rh", "Rh", "Rh", "Rh", "Rh", "Rh", "Rh", "Rh", "Rh", "Rh", "Rh", "Rh", "Rh", "Rh", "Rh", "Rh", "Rh", "Rh", "Rh", "Rh", "Rh", "Rh", "Rh", "Rh", "Rh", "Rh", "Rh", "Rh", "Rh", "Rh", "Rh", "Rh", "Rh", "Rh", "Rh", "Rh", "Rh", "Rh", "Rh", "Rh", "Rh"], "cell": [[8.060381, 0.0, 0.0], [0.0, 8.060381, 0.0], [0.0, 0.0, 20.782022]], "positions": [[3.39404, 7.553219, 16.044428], [4.717463, 1.81739, 16.640177], [3.347634, 4.004842, 17.300682], [4.699524, 6.235979, 17.973793], [3.36402, 0.443545, 18.567136], [4.698652, 2.669401, 19.193263], [3.35583, 4.893602, 19.835493], [4.705778, 7.163073, 20.458953], [0.67134, 1.330543, 0.325944], [2.016147, 3.552825, 0.953167], [0.671343, 5.798827, 1.548232], [2.016147, -0.016978, 2.189898], [0.674016, 2.16911, 2.884444], [2.016147, 4.52221, 3.45671], [0.674035, 6.680349, 4.017975], [2.016147, 2.671832, 5.105554], [2.016147, 6.113353, 14.988449], [3.303431, 1.483057, 14.412322], [2.016147, 3.898551, 14.907499], [3.397211, 5.900413, 13.23992], [2.016147, 8.140153, 12.565176], [3.338786, 2.301733, 11.934058], [2.016147, 4.513996, 11.348222], [3.357429, 6.757534, 10.698092], [2.016147, 0.918039, 10.05252], [3.356193, 3.189955, 9.445178], [2.016147, 5.416306, 8.791989], [3.360907, 7.628804, 8.15997], [2.016147, 1.816437, 7.573205], [3.360839, 4.061565, 6.91154], [2.016147, 6.24668, 6.250345], [3.357113, 0.515469, 5.653081], [6.046337, 7.559482, 16.038123], [7.375212, 1.81739, 16.640177], [6.046337, 3.996705, 17.324477], [7.39315, 6.235979, 17.973793], [6.046337, 0.435518, 18.559219], [7.394023, 2.669401, 19.193263], [6.046337, 4.884156, 19.855166], [7.386897, 7.163073, 20.458953], [3.360954, 1.330543, 0.325944], [4.700312, 3.549375, 0.960866], [3.360951, 5.798827, 1.548232], [4.707636, -0.007645, 2.203089], [3.358278, 2.16911, 2.884444], [4.702595, 4.522714, 3.459407], [3.358259, 6.680349, 4.017975], [4.702643, 2.668811, 5.104899], [4.743867, 5.355485, 15.511756], [6.046337, 1.42078, 14.407974], [4.700973, 3.557552, 13.804845], [6.046337, 5.91408, 13.273796], [4.701902, 8.119594, 12.598466], [6.046337, 2.280974, 11.928187], [4.701786, 4.519061, 11.318908], [6.046337, 6.750363, 10.714297], [4.699475, 0.919542, 10.060539], [6.046337, 3.170469, 9.421672], [4.70591, 5.410845, 8.797566], [6.046337, 7.639822, 8.18229], [4.701755, 1.814733, 7.566674], [6.046337, 4.065152, 6.907533], [4.704805, 6.249059, 6.242764], [6.046337, 0.510235, 5.650839], [0.638254, 7.553219, 16.044428], [2.016147, 1.802075, 16.682131], [0.68466, 4.004842, 17.300682], [2.016147, 6.254267, 17.965147], [0.668274, 0.443545, 18.567136], [2.016147, 2.660941, 19.210304], [0.676464, 4.893602, 19.835493], [2.016147, 7.162883, 20.449638], [6.046337, 1.338834, 0.301453], [7.392363, 3.549375, 0.960866], [6.046337, 5.797818, 1.550054], [7.385038, -0.007645, 2.203089], [6.046337, 2.172229, 2.887102], [7.39008, 4.522714, 3.459407], [6.046337, 6.677822, 4.017985], [7.390031, 2.668811, 5.104899], [7.348807, 5.355485, 15.511756], [0.728863, 1.483057, 14.412322], [7.391701, 3.557552, 13.804845], [0.635083, 5.900413, 13.23992], [7.390772, 8.119594, 12.598466], [0.693508, 2.301733, 11.934058], [7.390888, 4.519061, 11.318908], [0.674865, 6.757534, 10.698092], [7.393199, 0.919542, 10.060539], [0.6761, 3.189955, 9.445178], [7.386764, 5.410845, 8.797566], [0.671387, 7.628804, 8.15997], [7.39092, 1.814733, 7.566674], [0.671455, 4.061565, 6.91154], [7.38787, 6.249059, 6.242764], [0.67518, 0.515469, 5.653081]]}}, {"cell": "Σ9(221) tilt boundary with one S", "site": "interstitial, with like sites only 2.69 Å apart, 5 neighbours at 2.14–2.18 Å and the next at 2.98", "energy_from_the_grain_eV": -1.224, "k_mesh": [4, 4, 2], "energy_eV": -616762.4194488256, "stress_GPa": [[-1.9045, -0.0, -0.0], [-0.0, -3.3787, 0.035], [-0.0, 0.035, -4.3329]], "total_site_moment_bohr_magnetons": 0.0, "start_made_by": "relaxation in the learned potential PET-OMat", "start_angstrom": {"symbols": ["Rh", "Rh", "Rh", "Rh", "Rh", "Rh", "Rh", "Rh", "Rh", "Rh", "Rh", "Rh", "Rh", "Rh", "Rh", "Rh", "Rh", "Rh", "Rh", "Rh", "Rh", "Rh", "Rh", "Rh", "Rh", "Rh", "Rh", "Rh", "Rh", "Rh", "Rh", "Rh", "Rh", "Rh", "Rh", "Rh", "Rh", "Rh", "Rh", "Rh", "Rh", "Rh", "Rh", "Rh", "Rh", "Rh", "Rh", "Rh", "Rh", "Rh", "Rh", "Rh", "Rh", "Rh", "Rh", "Rh", "Rh", "Rh", "Rh", "Rh", "Rh", "Rh", "Rh", "Rh", "Rh", "Rh", "Rh", "Rh", "Rh", "Rh", "Rh", "Rh", "Rh", "Rh", "Rh", "Rh", "Rh", "Rh", "Rh", "Rh", "Rh", "Rh", "Rh", "Rh", "Rh", "Rh", "Rh", "Rh", "Rh", "Rh", "Rh", "Rh", "Rh", "Rh", "Rh", "Rh", "S"], "cell": [[8.060381, 0.0, 0.0], [0.0, 8.060381, 0.0], [0.0, 0.0, 20.782022]], "positions": [[3.359074, 7.609759, 16.032996], [4.702307, 1.898101, 16.612308], [3.359074, 4.076683, 17.286482], [4.702203, 6.328395, 17.941906], [3.359074, 0.518118, 18.525815], [4.7011, 2.731729, 19.159115], [3.359074, 4.958291, 19.801431], [4.698418, 7.231915, 20.412741], [0.673802, 1.388631, 0.266994], [2.018459, 3.61978, 0.901084], [0.681217, 5.875957, 1.484462], [2.014582, 0.037528, 2.169775], [0.714841, 2.234781, 2.765384], [2.033098, 4.557735, 3.413158], [0.687831, 6.763814, 3.993338], [2.034111, 2.639602, 5.072297], [2.017966, 5.459821, 15.489052], [3.359074, 1.414261, 14.409845], [2.015559, 3.567316, 13.881892], [3.359074, 5.904594, 13.276517], [2.017684, 8.086071, 12.615624], [3.359074, 2.28475, 11.966273], [2.015447, 4.521557, 11.374172], [3.359074, 6.73381, 10.729008], [2.024766, 0.914691, 10.108633], [3.359074, 3.180373, 9.485523], [2.017706, 5.396065, 8.836337], [3.359074, 7.620877, 8.212128], [2.026766, 1.804155, 7.617333], [3.359074, 4.039177, 6.913812], [2.046636, 6.245989, 6.257239], [3.359074, 0.490949, 5.705024], [6.045512, 7.60533, 16.031342], [7.389264, 1.895687, 16.608226], [6.044261, 4.07846, 17.283504], [7.389264, 6.327274, 17.944388], [6.043761, 0.512065, 18.523964], [7.389264, 2.721802, 19.132893], [6.044131, 4.955289, 19.799827], [7.389264, 7.23216, 20.41647], [3.359074, 1.386071, 0.285658], [4.699688, 3.61978, 0.901084], [3.359074, 5.866714, 1.502448], [4.703566, 0.037528, 2.169775], [3.359074, 2.2411, 2.818191], [4.685049, 4.557735, 3.413158], [3.359074, 6.726781, 3.99572], [4.684036, 2.639602, 5.072297], [4.700182, 5.459821, 15.489052], [6.045396, 1.41039, 14.409399], [4.702589, 3.567316, 13.881892], [6.045701, 5.904851, 13.283373], [4.700464, 8.086071, 12.615624], [6.044731, 2.274209, 11.971731], [4.702701, 4.521557, 11.374172], [6.039934, 6.740668, 10.74401], [4.693382, 0.914691, 10.108633], [6.053328, 3.167892, 9.498291], [4.700442, 5.396065, 8.836337], [6.019885, 7.626406, 8.245909], [4.691382, 1.804155, 7.617333], [5.952809, 4.010269, 6.99139], [4.671511, 6.245989, 6.257239], [5.983908, 0.48697, 5.748808], [0.672635, 7.60533, 16.031342], [2.015841, 1.898101, 16.612308], [0.673887, 4.07846, 17.283504], [2.015944, 6.328395, 17.941906], [0.674387, 0.512065, 18.523964], [2.017048, 2.731729, 19.159115], [0.674017, 4.955289, 19.799827], [2.019729, 7.231915, 20.412741], [6.044345, 1.388631, 0.266994], [7.389264, 3.601529, 0.861007], [6.036931, 5.875957, 1.484462], [7.389264, 0.045645, 2.171533], [6.003306, 2.234781, 2.765384], [7.389264, 4.548986, 3.285961], [6.030316, 6.763814, 3.993338], [7.389264, 2.406612, 4.913859], [7.389264, 5.458209, 15.491136], [0.672752, 1.41039, 14.409399], [7.389264, 3.566689, 13.882657], [0.672446, 5.904851, 13.283373], [7.389264, 8.086685, 12.610439], [0.673417, 2.274209, 11.971731], [7.389264, 4.519083, 11.376575], [0.678213, 6.740668, 10.74401], [7.389264, 0.90875, 10.100162], [0.664819, 3.167892, 9.498291], [7.389264, 5.401183, 8.881647], [0.698263, 7.626406, 8.245909], [7.389264, 1.775245, 7.617074], [0.765339, 4.010269, 6.99139], [7.389264, 6.44388, 6.360923], [0.73424, 0.48697, 5.748808], [7.389264, 4.522686, 5.422739]]}, "relaxed_by_dft_angstrom": {"symbols": ["Rh", "Rh", "Rh", "Rh", "Rh", "Rh", "Rh", "Rh", "Rh", "Rh", "Rh", "Rh", "Rh", "Rh", "Rh", "Rh", "Rh", "Rh", "Rh", "Rh", "Rh", "Rh", "Rh", "Rh", "Rh", "Rh", "Rh", "Rh", "Rh", "Rh", "Rh", "Rh", "Rh", "Rh", "Rh", "Rh", "Rh", "Rh", "Rh", "Rh", "Rh", "Rh", "Rh", "Rh", "Rh", "Rh", "Rh", "Rh", "Rh", "Rh", "Rh", "Rh", "Rh", "Rh", "Rh", "Rh", "Rh", "Rh", "Rh", "Rh", "Rh", "Rh", "Rh", "Rh", "Rh", "Rh", "Rh", "Rh", "Rh", "Rh", "Rh", "Rh", "Rh", "Rh", "Rh", "Rh", "Rh", "Rh", "Rh", "Rh", "Rh", "Rh", "Rh", "Rh", "Rh", "Rh", "Rh", "Rh", "Rh", "Rh", "Rh", "Rh", "Rh", "Rh", "Rh", "Rh", "S"], "cell": [[8.060381, 0.0, 0.0], [0.0, 8.060381, 0.0], [0.0, 0.0, 20.782022]], "positions": [[3.359074, 7.610071, 16.031881], [4.702066, 1.897086, 16.610224], [3.359074, 4.07417, 17.285461], [4.702131, 6.327432, 17.939715], [3.359074, 0.515742, 18.523784], [4.70141, 2.72905, 19.157228], [3.359074, 4.956985, 19.798257], [4.698227, 7.231268, 20.409935], [0.674575, 1.385069, 0.269901], [2.01558, 3.617855, 0.896956], [0.681851, 5.876572, 1.479422], [2.014785, 0.036179, 2.171998], [0.709388, 2.235533, 2.771022], [2.038684, 4.554354, 3.403558], [0.693563, 6.759996, 3.985678], [2.037925, 2.642851, 5.073832], [2.017884, 5.459253, 15.489571], [3.359074, 1.416431, 14.409778], [2.015111, 3.568085, 13.882769], [3.359074, 5.902276, 13.277673], [2.019363, 8.082735, 12.622529], [3.359074, 2.286078, 11.96973], [2.016934, 4.520962, 11.375781], [3.359074, 6.736052, 10.732972], [2.023832, 0.920752, 10.115248], [3.359074, 3.179575, 9.48252], [2.019002, 5.395896, 8.839076], [3.359074, 7.630135, 8.220534], [2.024764, 1.805769, 7.617954], [3.359074, 4.047561, 6.911739], [2.046045, 6.255487, 6.263098], [3.359074, 0.491842, 5.695944], [6.045415, 7.602752, 16.028075], [7.389264, 1.895769, 16.604369], [6.043492, 4.076159, 17.281447], [7.389264, 6.32594, 17.942958], [6.043712, 0.509378, 18.523142], [7.389264, 2.716002, 19.129327], [6.044709, 4.95185, 19.794891], [7.389264, 7.230848, 20.415142], [3.359074, 1.382991, 0.287568], [4.702568, 3.617855, 0.896956], [3.359074, 5.864517, 1.494968], [4.703362, 0.036179, 2.171998], [3.359074, 2.241296, 2.812935], [4.679464, 4.554354, 3.403558], [3.359074, 6.71577, 3.994479], [4.680223, 2.642851, 5.073832], [4.700264, 5.459253, 15.489571], [6.044795, 1.412188, 14.410845], [4.703037, 3.568085, 13.882769], [6.046097, 5.90181, 13.282966], [4.698785, 8.082735, 12.622529], [6.043897, 2.275542, 11.977594], [4.701214, 4.520962, 11.375781], [6.039481, 6.744363, 10.746976], [4.694316, 0.920752, 10.115248], [6.054603, 3.166693, 9.498311], [4.699146, 5.395896, 8.839076], [6.019033, 7.627501, 8.253716], [4.693383, 1.805769, 7.617954], [5.95878, 4.020325, 6.988741], [4.672102, 6.255487, 6.263098], [5.976283, 0.487137, 5.7424], [0.672732, 7.602752, 16.028075], [2.016081, 1.897086, 16.610224], [0.674655, 4.076159, 17.281447], [2.016017, 6.327432, 17.939715], [0.674435, 0.509378, 18.523142], [2.016737, 2.72905, 19.157228], [0.673439, 4.95185, 19.794891], [2.01992, 7.231268, 20.409935], [6.043573, 1.385069, 0.269901], [7.389264, 3.597204, 0.860408], [6.036297, 5.876572, 1.479422], [7.389264, 0.038108, 2.173833], [6.00876, 2.235533, 2.771022], [7.389264, 4.547312, 3.283349], [6.024585, 6.759996, 3.985678], [7.389264, 2.410448, 4.925143], [7.389264, 5.458449, 15.491135], [0.673353, 1.412188, 14.410845], [7.389264, 3.566816, 13.884326], [0.672051, 5.90181, 13.282966], [7.389264, 8.082004, 12.616008], [0.674251, 2.275542, 11.977594], [7.389264, 4.517794, 11.377515], [0.678666, 6.744363, 10.746976], [7.389264, 0.911998, 10.103946], [0.663544, 3.166693, 9.498311], [7.389264, 5.403708, 8.888246], [0.699115, 7.627501, 8.253716], [7.389264, 1.769876, 7.616469], [0.759367, 4.020325, 6.988741], [7.389264, 6.453884, 6.360863], [0.741865, 0.487137, 5.7424], [7.389264, 4.533867, 5.420884]]}}, {"cell": "clean Σ5(100) twist boundary", "k_mesh": [4, 4, 2], "energy_eV": -641516.1895458375, "stress_GPa": [[0.8023, 0.0, -0.0], [0.0, 0.8023, -0.0], [-0.0, -0.0, -0.1472]], "total_site_moment_bohr_magnetons": 0.0, "start_made_by": "relaxation in the learned potential PET-OMat", "start_angstrom": {"symbols": ["Rh", "Rh", "Rh", "Rh", "Rh", "Rh", "Rh", "Rh", "Rh", "Rh", "Rh", "Rh", "Rh", "Rh", "Rh", "Rh", "Rh", "Rh", "Rh", "Rh", "Rh", "Rh", "Rh", "Rh", "Rh", "Rh", "Rh", "Rh", "Rh", "Rh", "Rh", "Rh", "Rh", "Rh", "Rh", "Rh", "Rh", "Rh", "Rh", "Rh", "Rh", "Rh", "Rh", "Rh", "Rh", "Rh", "Rh", "Rh", "Rh", "Rh", "Rh", "Rh", "Rh", "Rh", "Rh", "Rh", "Rh", "Rh", "Rh", "Rh", "Rh", "Rh", "Rh", "Rh", "Rh", "Rh", "Rh", "Rh", "Rh", "Rh", "Rh", "Rh", "Rh", "Rh", "Rh", "Rh", "Rh", "Rh", "Rh", "Rh", "Rh", "Rh", "Rh", "Rh", "Rh", "Rh", "Rh", "Rh", "Rh", "Rh", "Rh", "Rh", "Rh", "Rh", "Rh", "Rh", "Rh", "Rh", "Rh", "Rh"], "cell": [[8.060381, -2.686794, 0.0], [2.686794, 8.060381, 0.0], [0.0, 0.0, 19.503282]], "positions": [[8.083359, 2.701958, 15.791338], [2.668111, 2.695696, 15.791338], [2.692072, 5.36479, 15.791338], [8.062528, -2.67476, 15.519738], [8.059397, 0.032864, 15.791338], [9.422802, 4.045449, 17.599945], [4.035563, 4.025347, 17.599945], [6.715907, 1.372307, 17.599945], [1.328668, 1.352205, 17.599945], [1.345544, 4.042224, 17.627482], [0.002148, 0.012033, 0.010569], [8.048191, 0.004111, 0.010569], [8.054606, 2.713164, 0.010569], [2.696864, 2.68449, 0.010569], [2.703279, 5.393543, 0.010569], [1.328668, 1.352205, 1.924476], [1.345544, 4.042224, 1.896938], [9.422802, 4.045449, 1.924476], [4.035563, 4.025347, 1.924476], [6.715907, 1.372307, 1.924476], [2.668111, 2.695696, 3.733082], [2.692072, 5.36479, 3.733082], [5.375735, 2.698827, 4.004682], [8.059397, 0.032864, 3.733082], [8.083359, 2.701958, 3.733082], [2.972624, 6.206444, 13.484723], [7.778846, -0.80879, 13.484723], [7.241705, 2.98251, 13.484723], [9.405925, 1.35543, 13.756323], [3.509765, 2.415144, 13.484723], [7.537876, 1.098317, 11.676117], [1.602657, 2.174174, 11.676117], [9.148812, 3.22348, 11.676117], [3.213594, 4.299337, 11.676117], [5.375735, 2.698827, 11.64858], [9.405925, 1.35543, 9.76221], [3.480039, 2.423431, 9.76221], [2.964337, 6.176718, 9.76221], [7.787133, -0.779064, 9.76221], [7.271431, 2.974223, 9.76221], [3.213594, 4.299337, 7.848304], [8.062528, -2.67476, 7.875841], [7.537876, 1.098317, 7.848304], [1.602657, 2.174174, 7.848304], [9.148812, 3.22348, 7.848304], [7.778846, -0.80879, 6.039697], [7.241705, 2.98251, 6.039697], [9.405925, 1.35543, 5.768097], [3.509765, 2.415144, 6.039697], [2.972624, 6.206444, 6.039697], [2.709772, 0.015165, 15.791338], [8.041698, 5.382489, 15.791338], [5.378866, -0.008797, 15.791338], [5.375735, 2.698827, 15.519738], [5.372603, 5.406451, 15.791338], [4.049214, 1.358655, 17.599945], [6.722357, -1.34824, 17.599945], [4.029113, 6.745894, 17.599945], [6.702255, 4.038999, 17.599945], [4.032338, -1.331364, 17.627482], [5.375735, 2.698827, 0.010569], [5.361397, 5.377698, 0.010569], [2.681018, 0.026371, 0.010569], [8.070451, 5.371283, 0.010569], [5.390072, 0.019956, 0.010569], [6.702255, 4.038999, 1.924476], [4.032338, -1.331364, 1.896938], [4.049214, 1.358655, 1.924476], [6.722357, -1.34824, 1.924476], [4.029113, 6.745894, 1.924476], [8.041698, 5.382489, 3.733082], [5.378866, -0.008797, 3.733082], [8.062528, -2.67476, 4.004682], [5.372603, 5.406451, 3.733082], [2.709772, 0.015165, 3.733082], [5.659418, 0.832857, 13.484723], [5.092052, 4.564797, 13.484723], [1.868117, 0.295716, 13.484723], [4.032338, -1.331364, 13.756323], [8.883352, 5.101938, 13.484723], [4.851082, 6.471904, 11.676117], [6.976245, 4.860968, 11.676117], [3.775225, 0.536686, 11.676117], [5.900388, -1.07425, 11.676117], [8.062528, -2.67476, 11.64858], [4.032338, -1.331364, 9.76221], [8.853626, 5.110225, 9.76221], [5.65113, 0.803131, 9.76221], [5.100339, 4.594523, 9.76221], [1.897844, 0.287429, 9.76221], [5.900388, -1.07425, 7.848304], [5.375735, 2.698827, 7.875841], [4.851082, 6.471904, 7.848304], [6.976245, 4.860968, 7.848304], [3.775225, 0.536686, 7.848304], [5.092052, 4.564797, 6.039697], [1.868117, 0.295716, 6.039697], [4.032338, -1.331364, 5.768097], [8.883352, 5.101938, 6.039697], [5.659418, 0.832857, 6.039697]]}, "relaxed_by_dft_angstrom": {"symbols": ["Rh", "Rh", "Rh", "Rh", "Rh", "Rh", "Rh", "Rh", "Rh", "Rh", "Rh", "Rh", "Rh", "Rh", "Rh", "Rh", "Rh", "Rh", "Rh", "Rh", "Rh", "Rh", "Rh", "Rh", "Rh", "Rh", "Rh", "Rh", "Rh", "Rh", "Rh", "Rh", "Rh", "Rh", "Rh", "Rh", "Rh", "Rh", "Rh", "Rh", "Rh", "Rh", "Rh", "Rh", "Rh", "Rh", "Rh", "Rh", "Rh", "Rh", "Rh", "Rh", "Rh", "Rh", "Rh", "Rh", "Rh", "Rh", "Rh", "Rh", "Rh", "Rh", "Rh", "Rh", "Rh", "Rh", "Rh", "Rh", "Rh", "Rh", "Rh", "Rh", "Rh", "Rh", "Rh", "Rh", "Rh", "Rh", "Rh", "Rh", "Rh", "Rh", "Rh", "Rh", "Rh", "Rh", "Rh", "Rh", "Rh", "Rh", "Rh", "Rh", "Rh", "Rh", "Rh", "Rh", "Rh", "Rh", "Rh", "Rh"], "cell": [[8.060381, -2.686794, 0.0], [2.686794, 8.060381, 0.0], [0.0, 0.0, 19.503282]], "positions": [[8.09272, 2.694908, 15.78222], [2.65875, 2.702746, 15.78222], [2.685023, 5.35543, 15.78222], [8.062528, -2.674761, 15.528626], [8.066447, 0.042224, 15.78222], [9.417969, 4.045945, 17.601695], [4.03606, 4.030181, 17.601695], [6.71541, 1.367473, 17.601695], [1.333501, 1.351709, 17.601695], [1.345544, 4.042224, 17.639641], [0.002147, 0.012033, 0.010569], [8.04953, 7.3e-05, 0.010569], [8.050569, 2.711825, 0.010569], [2.700901, 2.685829, 0.010569], [2.701939, 5.397581, 0.010569], [1.333501, 1.351709, 1.922726], [1.345544, 4.042224, 1.884779], [9.417969, 4.045945, 1.922726], [4.03606, 4.030181, 1.922726], [6.71541, 1.367473, 1.922726], [2.65875, 2.702746, 3.7422], [2.685023, 5.35543, 3.7422], [5.375735, 2.698827, 3.995795], [8.066447, 0.042224, 3.7422], [8.09272, 2.694908, 3.7422], [2.9726, 6.218163, 13.493841], [7.778869, -0.820509, 13.493841], [7.229986, 2.982486, 13.493841], [9.405925, 1.35543, 13.747436], [3.521483, 2.415168, 13.493841], [7.535373, 1.094152, 11.674367], [1.606822, 2.171672, 11.674367], [9.144648, 3.225982, 11.674367], [3.216097, 4.303502, 11.674367], [5.375735, 2.698827, 11.63642], [9.405925, 1.35543, 9.76221], [3.477612, 2.426925, 9.76221], [2.960843, 6.174292, 9.76221], [7.790626, -0.776638, 9.76221], [7.273857, 2.970729, 9.76221], [3.216097, 4.303502, 7.850054], [8.062528, -2.674761, 7.888], [7.535373, 1.094152, 7.850054], [1.606822, 2.171672, 7.850054], [9.144648, 3.225982, 7.850054], [7.778869, -0.820509, 6.030579], [7.229986, 2.982486, 6.030579], [9.405925, 1.35543, 5.776985], [3.521483, 2.415168, 6.030579], [2.9726, 6.218163, 6.030579], [2.719132, 0.008115, 15.78222], [8.032337, 5.389539, 15.78222], [5.371816, -0.018158, 15.78222], [5.375735, 2.698827, 15.528626], [5.379654, 5.415812, 15.78222], [4.044381, 1.359152, 17.601695], [6.722853, -1.343407, 17.601695], [4.028616, 6.741061, 17.601695], [6.707088, 4.038502, 17.601695], [4.032338, -1.331364, 17.639641], [5.375735, 2.698827, 0.010569], [5.362737, 5.373661, 0.010569], [2.676981, 0.025032, 0.010569], [8.074489, 5.372622, 0.010569], [5.388733, 0.023993, 0.010569], [6.707088, 4.038502, 1.922726], [4.032338, -1.331364, 1.884779], [4.044381, 1.359152, 1.922726], [6.722853, -1.343407, 1.922726], [4.028616, 6.741061, 1.922726], [8.032337, 5.389539, 3.7422], [5.371816, -0.018158, 3.7422], [8.062528, -2.674761, 3.995795], [5.379654, 5.415812, 3.7422], [2.719132, 0.008115, 3.7422], [5.659394, 0.844576, 13.493841], [5.092076, 4.553078, 13.493841], [1.856399, 0.295693, 13.493841], [4.032338, -1.331364, 13.747436], [8.895071, 5.101961, 13.493841], [4.84858, 6.46774, 11.674367], [6.98041, 4.858465, 11.674367], [3.77106, 0.539189, 11.674367], [5.90289, -1.070086, 11.674367], [8.062528, -2.674761, 11.63642], [4.032338, -1.331364, 9.76221], [8.8512, 5.113719, 9.76221], [5.647637, 0.800705, 9.76221], [5.103833, 4.596949, 9.76221], [1.90027, 0.283935, 9.76221], [5.90289, -1.070086, 7.850054], [5.375735, 2.698827, 7.888], [4.84858, 6.46774, 7.850054], [6.98041, 4.858465, 7.850054], [3.77106, 0.539189, 7.850054], [5.092076, 4.553078, 6.030579], [1.856399, 0.295693, 6.030579], [4.032338, -1.331364, 5.776985], [8.895071, 5.101961, 6.030579], [5.659394, 0.844576, 6.030579]]}}, {"cell": "Σ5(100) twist boundary with one S", "site": "in place of one Rh, 0.7 Å from site 1, with like sites only 2.46 Å apart, 5 neighbours at 2.23–2.53 Å and the next at 2.95", "energy_from_the_grain_eV": -1.404, "k_mesh": [4, 4, 2], "energy_eV": -636007.2700413667, "stress_GPa": [[0.4574, 0.0866, -0.5888], [0.0866, 0.6215, -0.1486], [-0.5888, -0.1486, -0.062]], "total_site_moment_bohr_magnetons": 0.0, "start_made_by": "relaxation in the learned potential PET-OMat", "start_angstrom": {"symbols": ["Rh", "Rh", "Rh", "Rh", "Rh", "Rh", "Rh", "Rh", "Rh", "Rh", "Rh", "Rh", "Rh", "Rh", "Rh", "Rh", "Rh", "Rh", "Rh", "Rh", "Rh", "Rh", "Rh", "Rh", "Rh", "Rh", "Rh", "Rh", "Rh", "Rh", "Rh", "Rh", "Rh", "Rh", "Rh", "Rh", "Rh", "Rh", "Rh", "Rh", "Rh", "Rh", "Rh", "Rh", "Rh", "Rh", "Rh", "Rh", "Rh", "Rh", "Rh", "Rh", "Rh", "Rh", "Rh", "Rh", "Rh", "Rh", "Rh", "Rh", "Rh", "Rh", "Rh", "Rh", "Rh", "Rh", "Rh", "Rh", "Rh", "Rh", "Rh", "Rh", "Rh", "Rh", "S", "Rh", "Rh", "Rh", "Rh", "Rh", "Rh", "Rh", "Rh", "Rh", "Rh", "Rh", "Rh", "Rh", "Rh", "Rh", "Rh", "Rh", "Rh", "Rh", "Rh", "Rh", "Rh", "Rh", "Rh", "Rh"], "cell": [[8.060381, -2.686794, 0.0], [2.686794, 8.060381, 0.0], [0.0, 0.0, 19.503282]], "positions": [[8.063668, 2.690066, 15.79139], [2.629393, 2.697073, 15.776318], [2.652183, 5.356692, 15.785597], [8.042036, -2.674973, 15.535632], [8.035131, 0.042455, 15.78705], [9.378056, 4.048449, 17.608499], [4.00343, 4.028757, 17.598194], [6.690159, 1.352443, 17.614026], [1.302133, 1.350422, 17.603938], [1.321466, 4.044798, 17.649289], [-0.036108, 0.006573, 0.009877], [8.014631, -0.008144, 0.016217], [8.013533, 2.703542, 0.0138], [2.66712, 2.684924, 0.016013], [2.662853, 5.386706, 0.013739], [1.302558, 1.343978, 1.930362], [1.315176, 4.025833, 1.889127], [9.375732, 4.039102, 1.915508], [3.997636, 4.023238, 1.943456], [6.670671, 1.351991, 1.926063], [2.602366, 2.666571, 3.787764], [2.635571, 5.339899, 3.746297], [5.342971, 2.704918, 3.993651], [8.027819, 0.031405, 3.731278], [8.050957, 2.680114, 3.734927], [2.998533, 6.234584, 13.505149], [7.800797, -0.805697, 13.491405], [7.250818, 3.002345, 13.492909], [9.415492, 1.367891, 13.751715], [3.543312, 2.439813, 13.496248], [7.553668, 1.108743, 11.676027], [1.631775, 2.191582, 11.678638], [9.17394, 3.241539, 11.677704], [3.241743, 4.324132, 11.677516], [5.400357, 2.722542, 11.632938], [9.437083, 1.377018, 9.76692], [3.499465, 2.445252, 9.762435], [2.993028, 6.203379, 9.758458], [7.826964, -0.760906, 9.763045], [7.313408, 2.983971, 9.77608], [3.241819, 4.335459, 7.864669], [8.128721, -2.648581, 7.855778], [7.57014, 1.108308, 7.85964], [1.639177, 2.184188, 7.837627], [9.182153, 3.247078, 7.855318], [7.799256, -0.7966, 6.026737], [7.256518, 3.007061, 6.042667], [9.416804, 1.377428, 5.795483], [3.576988, 2.468943, 6.050831], [3.014073, 6.237179, 6.016733], [2.691181, 0.00126, 15.792709], [8.001942, 5.38415, 15.779373], [5.339082, -0.018126, 15.784619], [5.356712, 2.696688, 15.532334], [5.348073, 5.412242, 15.784949], [4.0129, 1.356227, 17.604936], [6.68819, -1.345526, 17.599355], [3.99398, 6.738458, 17.607391], [6.665682, 4.022759, 17.610253], [3.997771, -1.340726, 17.644649], [5.335915, 2.697735, 0.013686], [5.323146, 5.372813, 0.020803], [2.634242, 0.028438, 0.019393], [8.036074, 5.368016, 0.017446], [5.346899, 0.015309, 0.017258], [6.665127, 4.016531, 1.918481], [3.976209, -1.321558, 1.862758], [3.988208, 1.374881, 1.90986], [6.692066, -1.352058, 1.916505], [3.967016, 6.758754, 1.92212], [8.018393, 5.360816, 3.743548], [5.32689, -0.013209, 3.749893], [7.984999, -2.693506, 3.943331], [5.341902, 5.417289, 3.751371], [3.101216, -0.44356, 4.076033], [5.68006, 0.861633, 13.502166], [5.119773, 4.570644, 13.486561], [1.878913, 0.31915, 13.498281], [4.045654, -1.319443, 13.748707], [8.917161, 5.120339, 13.498209], [4.87445, 6.489894, 11.678859], [7.012727, 4.880267, 11.670798], [3.794725, 0.561405, 11.677756], [5.928898, -1.052722, 11.678074], [8.091699, -2.657229, 11.640801], [4.059926, -1.303374, 9.762209], [8.892712, 5.136517, 9.759469], [5.673344, 0.815568, 9.764087], [5.131838, 4.624339, 9.767773], [1.928712, 0.303941, 9.753876], [5.944825, -1.050556, 7.857521], [5.41348, 2.720173, 7.918167], [4.878045, 6.50324, 7.836028], [7.016258, 4.870125, 7.879557], [3.788332, 0.573719, 7.845418], [5.115741, 4.550815, 6.070928], [1.891031, 0.398998, 5.765465], [4.119528, -1.371596, 5.876125], [8.932649, 5.107902, 6.042408], [5.700584, 0.892872, 6.045799]]}, "relaxed_by_dft_angstrom": {"symbols": ["Rh", "Rh", "Rh", "Rh", "Rh", "Rh", "Rh", "Rh", "Rh", "Rh", "Rh", "Rh", "Rh", "Rh", "Rh", "Rh", "Rh", "Rh", "Rh", "Rh", "Rh", "Rh", "Rh", "Rh", "Rh", "Rh", "Rh", "Rh", "Rh", "Rh", "Rh", "Rh", "Rh", "Rh", "Rh", "Rh", "Rh", "Rh", "Rh", "Rh", "Rh", "Rh", "Rh", "Rh", "Rh", "Rh", "Rh", "Rh", "Rh", "Rh", "Rh", "Rh", "Rh", "Rh", "Rh", "Rh", "Rh", "Rh", "Rh", "Rh", "Rh", "Rh", "Rh", "Rh", "Rh", "Rh", "Rh", "Rh", "Rh", "Rh", "Rh", "Rh", "Rh", "Rh", "S", "Rh", "Rh", "Rh", "Rh", "Rh", "Rh", "Rh", "Rh", "Rh", "Rh", "Rh", "Rh", "Rh", "Rh", "Rh", "Rh", "Rh", "Rh", "Rh", "Rh", "Rh", "Rh", "Rh", "Rh", "Rh"], "cell": [[8.060381, -2.686794, 0.0], [2.686794, 8.060381, 0.0], [0.0, 0.0, 19.503282]], "positions": [[8.053648, 2.687354, 15.794439], [2.623468, 2.692989, 15.772628], [2.643445, 5.355682, 15.783335], [8.033287, -2.675962, 15.541854], [8.022841, 0.040914, 15.786581], [9.370161, 4.04576, 17.607164], [3.994084, 4.026163, 17.597285], [6.680274, 1.352742, 17.614366], [1.292217, 1.349642, 17.601965], [1.3136, 4.042206, 17.647312], [-0.045575, 0.002667, 0.009533], [8.000137, -0.005323, 0.011334], [8.007932, 2.704179, 0.008307], [2.653702, 2.680123, 0.014307], [2.652144, 5.377812, 0.014451], [1.288699, 1.344327, 1.92713], [1.302872, 4.021835, 1.891488], [9.366821, 4.035406, 1.916148], [3.984741, 4.017775, 1.942534], [6.661583, 1.352329, 1.92295], [2.595632, 2.654313, 3.787747], [2.620776, 5.342268, 3.743498], [5.331426, 2.688904, 3.988888], [8.01451, 0.022507, 3.733766], [8.03675, 2.67275, 3.73146], [3.007856, 6.234559, 13.509329], [7.81021, -0.803412, 13.488737], [7.260302, 3.00434, 13.491334], [9.419621, 1.369808, 13.748099], [3.550492, 2.445266, 13.496518], [7.562099, 1.110819, 11.675755], [1.6396, 2.194256, 11.677983], [9.182144, 3.243532, 11.679649], [3.249926, 4.327039, 11.675931], [5.407096, 2.725685, 11.632573], [9.447808, 1.379912, 9.767197], [3.508011, 2.446912, 9.761056], [3.001515, 6.209675, 9.758055], [7.835329, -0.761855, 9.759665], [7.321431, 2.984607, 9.77691], [3.252136, 4.339323, 7.868611], [8.147172, -2.646441, 7.844987], [7.578399, 1.116103, 7.864226], [1.646878, 2.186637, 7.840131], [9.191485, 3.251382, 7.855839], [7.807132, -0.780028, 6.039834], [7.273042, 3.014662, 6.042637], [9.427559, 1.378788, 5.801289], [3.580313, 2.475604, 6.052965], [3.02757, 6.231409, 6.011092], [2.680167, -0.00248, 15.797607], [7.995529, 5.383088, 15.775933], [5.330038, -0.017235, 15.78905], [5.352467, 2.697255, 15.534064], [5.339831, 5.409227, 15.78637], [4.00462, 1.356134, 17.606413], [6.67735, -1.348852, 17.600938], [3.983538, 6.736756, 17.608136], [6.657459, 4.022441, 17.610666], [3.988587, -1.341107, 17.644977], [5.327205, 2.69753, 0.016245], [5.312474, 5.369117, 0.020304], [2.623599, 0.026799, 0.021476], [8.027132, 5.366873, 0.02115], [5.337361, 0.016118, 0.018762], [6.65633, 4.02045, 1.918039], [3.965659, -1.327729, 1.869235], [3.978041, 1.372077, 1.911389], [6.681574, -1.359455, 1.91245], [3.956352, 6.758066, 1.922535], [8.007768, 5.352521, 3.75338], [5.331424, -0.005227, 3.743492], [7.982326, -2.697713, 3.933272], [5.319169, 5.40084, 3.751503], [3.100939, -0.457489, 4.077435], [5.688953, 0.862058, 13.507517], [5.130016, 4.573482, 13.484881], [1.890076, 0.32251, 13.499097], [4.052923, -1.320203, 13.745053], [8.923961, 5.122985, 13.500179], [4.882253, 6.491422, 11.679321], [7.01975, 4.882842, 11.670741], [3.8035, 0.56239, 11.679623], [5.938016, -1.049769, 11.678435], [8.099345, -2.6553, 11.643504], [4.070181, -1.29959, 9.759153], [8.902262, 5.136536, 9.762345], [5.682146, 0.815769, 9.765595], [5.140017, 4.62724, 9.766914], [1.938735, 0.305513, 9.758678], [5.954536, -1.053397, 7.860617], [5.421339, 2.725195, 7.916166], [4.888373, 6.506763, 7.833248], [7.027674, 4.873197, 7.885132], [3.802366, 0.577034, 7.844215], [5.130961, 4.55202, 6.07754], [1.895325, 0.419735, 5.735445], [4.133195, -1.371321, 5.884877], [8.951061, 5.116037, 6.042752], [5.713848, 0.8951, 6.042059]]}}, {"cell": "Σ5(100) twist boundary with one S", "site": "interstitial, with like sites only 2.77 Å apart, 9 neighbours at 2.18–2.88 Å and the next at 3.46", "energy_from_the_grain_eV": -1.247, "k_mesh": [4, 4, 2], "energy_eV": -642422.2941347748, "stress_GPa": [[-1.5742, -0.029, 0.5678], [-0.029, -1.4685, 0.0745], [0.5678, 0.0745, -3.0043]], "total_site_moment_bohr_magnetons": 0.0, "start_made_by": "relaxation in the learned potential PET-OMat", "start_angstrom": {"symbols": ["Rh", "Rh", "Rh", "Rh", "Rh", "Rh", "Rh", "Rh", "Rh", "Rh", "Rh", "Rh", "Rh", "Rh", "Rh", "Rh", "Rh", "Rh", "Rh", "Rh", "Rh", "Rh", "Rh", "Rh", "Rh", "Rh", "Rh", "Rh", "Rh", "Rh", "Rh", "Rh", "Rh", "Rh", "Rh", "Rh", "Rh", "Rh", "Rh", "Rh", "Rh", "Rh", "Rh", "Rh", "Rh", "Rh", "Rh", "Rh", "Rh", "Rh", "Rh", "Rh", "Rh", "Rh", "Rh", "Rh", "Rh", "Rh", "Rh", "Rh", "Rh", "Rh", "Rh", "Rh", "Rh", "Rh", "Rh", "Rh", "Rh", "Rh", "Rh", "Rh", "Rh", "Rh", "Rh", "Rh", "Rh", "Rh", "Rh", "Rh", "Rh", "Rh", "Rh", "Rh", "Rh", "Rh", "Rh", "Rh", "Rh", "Rh", "Rh", "Rh", "Rh", "Rh", "Rh", "Rh", "Rh", "Rh", "Rh", "Rh", "S"], "cell": [[8.060381, -2.686794, 0.0], [2.686794, 8.060381, 0.0], [0.0, 0.0, 19.503282]], "positions": [[8.148449, 2.706844, 15.761112], [2.706271, 2.712916, 15.791115], [2.745422, 5.357804, 15.769793], [8.093027, -2.669445, 15.529941], [8.123654, 0.047438, 15.777234], [9.476319, 4.056449, 17.580271], [4.096147, 4.038649, 17.584941], [6.77214, 1.373308, 17.581131], [1.388767, 1.359255, 17.588605], [1.408747, 4.05791, 17.623289], [0.067372, 0.01958, -0.005827], [8.10604, 0.007347, -0.020517], [8.121007, 2.707942, -0.034232], [2.765429, 2.696414, -0.01366], [2.764791, 5.411105, -0.010161], [1.400568, 1.386451, 1.885561], [1.402098, 4.060803, 1.832172], [9.450937, 4.053028, 1.87922], [4.109793, 4.025079, 1.866028], [6.7859, 1.377106, 1.888316], [2.728796, 2.734927, 3.698394], [2.650272, 5.294772, 3.741588], [5.412103, 2.675803, 4.000806], [8.147109, 0.091002, 3.730061], [8.12168, 2.712138, 3.74272], [2.920781, 6.221696, 13.488386], [7.725555, -0.826851, 13.516118], [7.179823, 2.978573, 13.510619], [9.376408, 1.356288, 13.747705], [3.4709, 2.401836, 13.495769], [7.479753, 1.085129, 11.700259], [1.553918, 2.163035, 11.697758], [9.089614, 3.217611, 11.69092], [3.159297, 4.297978, 11.695171], [5.315452, 2.696996, 11.659278], [9.334539, 1.353575, 9.804892], [3.415608, 2.417277, 9.79191], [2.906023, 6.170277, 9.786358], [7.731216, -0.778019, 9.787406], [7.190379, 2.959493, 9.81137], [3.145218, 4.27011, 7.914194], [7.977474, -2.662973, 7.948562], [7.466837, 1.090677, 7.881077], [1.534719, 2.186123, 7.898993], [9.036263, 3.213927, 7.923818], [7.703101, -0.798686, 6.043362], [7.17624, 2.969601, 6.037727], [9.343083, 1.342603, 5.804635], [3.451077, 2.394933, 6.046785], [2.842682, 6.148303, 6.17158], [2.768076, 0.021119, 15.762424], [8.078726, 5.402202, 15.788606], [5.426813, -0.015462, 15.772944], [5.406535, 2.708689, 15.53053], [5.435056, 5.427816, 15.777879], [4.097309, 1.367571, 17.581511], [6.783415, -1.340613, 17.586597], [4.086988, 6.750723, 17.58498], [6.762119, 4.049049, 17.582275], [4.090009, -1.315905, 17.623773], [5.452651, 2.71599, -0.028057], [5.427485, 5.390175, -0.00603], [2.738215, 0.035645, -0.002646], [8.134301, 5.380948, -0.01586], [5.448572, 0.044062, -0.019182], [6.781965, 4.033134, 1.860317], [4.123643, -1.312264, 1.840492], [4.132844, 1.382048, 1.864277], [6.787958, -1.325224, 1.873783], [4.097757, 6.750731, 1.843269], [8.086694, 5.391196, 3.709712], [5.488452, -0.01623, 3.728786], [7.982643, -2.511598, 3.954542], [5.534733, 5.31281, 3.748046], [2.938485, 0.154807, 3.768071], [5.606284, 0.845323, 13.495643], [5.032222, 4.549284, 13.516933], [1.808267, 0.285257, 13.505454], [4.001452, -1.334075, 13.747314], [8.85037, 5.09199, 13.495934], [4.795026, 6.462048, 11.689286], [6.924979, 4.854048, 11.700749], [3.719671, 0.525931, 11.69268], [5.847498, -1.076799, 11.696218], [8.006708, -2.674027, 11.650921], [3.975295, -1.340074, 9.788753], [8.784642, 5.106232, 9.79264], [5.58898, 0.793916, 9.789278], [5.047362, 4.586578, 9.790841], [1.841248, 0.278184, 9.782427], [5.838556, -1.072654, 7.87589], [5.312702, 2.684949, 7.920764], [4.809959, 6.443674, 7.913644], [6.926188, 4.838556, 7.883277], [3.718837, 0.536123, 7.890334], [5.03684, 4.499945, 6.079038], [1.804003, 0.331866, 6.102544], [4.053809, -1.337972, 5.835075], [8.826266, 5.092799, 6.064175], [5.597304, 0.848974, 6.053005], [4.156444, 6.782064, 4.548757]]}, "relaxed_by_dft_angstrom": {"symbols": ["Rh", "Rh", "Rh", "Rh", "Rh", "Rh", "Rh", "Rh", "Rh", "Rh", "Rh", "Rh", "Rh", "Rh", "Rh", "Rh", "Rh", "Rh", "Rh", "Rh", "Rh", "Rh", "Rh", "Rh", "Rh", "Rh", "Rh", "Rh", "Rh", "Rh", "Rh", "Rh", "Rh", "Rh", "Rh", "Rh", "Rh", "Rh", "Rh", "Rh", "Rh", "Rh", "Rh", "Rh", "Rh", "Rh", "Rh", "Rh", "Rh", "Rh", "Rh", "Rh", "Rh", "Rh", "Rh", "Rh", "Rh", "Rh", "Rh", "Rh", "Rh", "Rh", "Rh", "Rh", "Rh", "Rh", "Rh", "Rh", "Rh", "Rh", "Rh", "Rh", "Rh", "Rh", "Rh", "Rh", "Rh", "Rh", "Rh", "Rh", "Rh", "Rh", "Rh", "Rh", "Rh", "Rh", "Rh", "Rh", "Rh", "Rh", "Rh", "Rh", "Rh", "Rh", "Rh", "Rh", "Rh", "Rh", "Rh", "Rh", "S"], "cell": [[8.060381, -2.686794, 0.0], [2.686794, 8.060381, 0.0], [0.0, 0.0, 19.503282]], "positions": [[8.155603, 2.707831, 15.757259], [2.716031, 2.713836, 15.79624], [2.757114, 5.356311, 15.766602], [8.100163, -2.667196, 15.533717], [8.133062, 0.045525, 15.778453], [9.483455, 4.055325, 17.575234], [4.102586, 4.037884, 17.583159], [6.776973, 1.375121, 17.577743], [1.393197, 1.360701, 17.588507], [1.416822, 4.057414, 17.624148], [0.074191, 0.018563, -0.006217], [8.111183, 0.008342, -0.020655], [8.127009, 2.705825, -0.03567], [2.771379, 2.694468, -0.011322], [2.770113, 5.410438, -0.013971], [1.407768, 1.386675, 1.882565], [1.406602, 4.067752, 1.837416], [9.453253, 4.051883, 1.872854], [4.107916, 4.023187, 1.86399], [6.7869, 1.380335, 1.889793], [2.732244, 2.734502, 3.698456], [2.651959, 5.307453, 3.735293], [5.408907, 2.669559, 4.003029], [8.159423, 0.092338, 3.723882], [8.112139, 2.72144, 3.741671], [2.909424, 6.222255, 13.487527], [7.715534, -0.824847, 13.519601], [7.172401, 2.975254, 13.513453], [9.370577, 1.354574, 13.741452], [3.457652, 2.399398, 13.492614], [7.471888, 1.085504, 11.702244], [1.545252, 2.163061, 11.695463], [9.080713, 3.217991, 11.689723], [3.1526, 4.297756, 11.695661], [5.305615, 2.697514, 11.661883], [9.324286, 1.352762, 9.804684], [3.40947, 2.415888, 9.790989], [2.897147, 6.170109, 9.787441], [7.725374, -0.77922, 9.786679], [7.181226, 2.960214, 9.815261], [3.138833, 4.270028, 7.916323], [7.972717, -2.662947, 7.940806], [7.466136, 1.088586, 7.875262], [1.529451, 2.181432, 7.898986], [9.037055, 3.212527, 7.927006], [7.689684, -0.79282, 6.037267], [7.179581, 2.972965, 6.035548], [9.339984, 1.339539, 5.805899], [3.447143, 2.398673, 6.051125], [2.845533, 6.142578, 6.179586], [2.772227, 0.026755, 15.759212], [8.087292, 5.405441, 15.79205], [5.437549, -0.014498, 15.772518], [5.412077, 2.710015, 15.537101], [5.446045, 5.428238, 15.778777], [4.103401, 1.366363, 17.584134], [6.78747, -1.339172, 17.590616], [4.093253, 6.751862, 17.580022], [6.769019, 4.049775, 17.584457], [4.095172, -1.313796, 17.62159], [5.460265, 2.715595, -0.026462], [5.43356, 5.390981, -0.008804], [2.741549, 0.032507, -0.003895], [8.141526, 5.383506, -0.019737], [5.452664, 0.046272, -0.016842], [6.780595, 4.040812, 1.855389], [4.12956, -1.313147, 1.845386], [4.132506, 1.375276, 1.867298], [6.798155, -1.32743, 1.868704], [4.103613, 6.749462, 1.843706], [8.100313, 5.392815, 3.706497], [5.512962, -0.0252, 3.733278], [7.994303, -2.507651, 3.958955], [5.544852, 5.293418, 3.744147], [2.948693, 0.156619, 3.773351], [5.59368, 0.845098, 13.494251], [5.019273, 4.54974, 13.52476], [1.804805, 0.281485, 13.505554], [3.994834, -1.335299, 13.743618], [8.841909, 5.091519, 13.495593], [4.788118, 6.461203, 11.691304], [6.914976, 4.854902, 11.704855], [3.712955, 0.524822, 11.6906], [5.842813, -1.079405, 11.695637], [8.001916, -2.674189, 11.653191], [3.970921, -1.341055, 9.788629], [8.779689, 5.107435, 9.794678], [5.586249, 0.794004, 9.788617], [5.041717, 4.58481, 9.792755], [1.834306, 0.276943, 9.783402], [5.833095, -1.071818, 7.87608], [5.313488, 2.687558, 7.916191], [4.800797, 6.44633, 7.918213], [6.922669, 4.837807, 7.885858], [3.714611, 0.537344, 7.895008], [5.032809, 4.509742, 6.086156], [1.809023, 0.333371, 6.105862], [4.043191, -1.339352, 5.831931], [8.817985, 5.090999, 6.064233], [5.586571, 0.850085, 6.054927], [4.158868, 6.774518, 4.537155]]}}, {"cell": "Σ5(100) twist boundary with one S", "site": "interstitial, with like sites only 1.88 Å apart, 5 neighbours at 2.19–2.28 Å and the next at 2.91", "energy_from_the_grain_eV": -1.107, "k_mesh": [4, 4, 2], "energy_eV": -642422.1774250559, "stress_GPa": [[-1.8965, 0.0592, -0.2711], [0.0592, -2.0673, -0.0061], [-0.2711, -0.0061, -2.5975]], "total_site_moment_bohr_magnetons": 0.0, "start_made_by": "relaxation in the learned potential PET-OMat", "start_angstrom": {"symbols": ["Rh", "Rh", "Rh", "Rh", "Rh", "Rh", "Rh", "Rh", "Rh", "Rh", "Rh", "Rh", "Rh", "Rh", "Rh", "Rh", "Rh", "Rh", "Rh", "Rh", "Rh", "Rh", "Rh", "Rh", "Rh", "Rh", "Rh", "Rh", "Rh", "Rh", "Rh", "Rh", "Rh", "Rh", "Rh", "Rh", "Rh", "Rh", "Rh", "Rh", "Rh", "Rh", "Rh", "Rh", "Rh", "Rh", "Rh", "Rh", "Rh", "Rh", "Rh", "Rh", "Rh", "Rh", "Rh", "Rh", "Rh", "Rh", "Rh", "Rh", "Rh", "Rh", "Rh", "Rh", "Rh", "Rh", "Rh", "Rh", "Rh", "Rh", "Rh", "Rh", "Rh", "Rh", "Rh", "Rh", "Rh", "Rh", "Rh", "Rh", "Rh", "Rh", "Rh", "Rh", "Rh", "Rh", "Rh", "Rh", "Rh", "Rh", "Rh", "Rh", "Rh", "Rh", "Rh", "Rh", "Rh", "Rh", "Rh", "Rh", "S"], "cell": [[8.060381, -2.686794, 0.0], [2.686794, 8.060381, 0.0], [0.0, 0.0, 19.503282]], "positions": [[8.075303, 2.689812, 15.7608], [2.65122, 2.706376, 15.747852], [2.668316, 5.36185, 15.751619], [8.060493, -2.67181, 15.497018], [8.05673, 0.041489, 15.752628], [9.393337, 4.044056, 17.565971], [4.022118, 4.048188, 17.573138], [6.690392, 1.363164, 17.557794], [1.330439, 1.343408, 17.558232], [1.324564, 4.045903, 17.601583], [-0.019173, 0.006703, -0.056567], [8.040908, -0.012488, -0.070263], [8.02613, 2.715963, -0.04765], [2.689001, 2.696248, -0.064872], [2.676995, 5.419909, -0.037929], [1.345496, 1.353279, 1.813911], [1.329897, 4.022965, 1.77113], [9.316571, 4.077151, 1.920408], [4.006485, 4.09384, 1.854076], [6.730284, 1.314217, 1.8096], [2.660272, 2.762951, 3.705747], [2.547718, 5.357782, 3.668066], [5.394037, 2.89544, 3.972318], [8.177901, 0.009323, 3.656417], [8.075978, 2.508853, 3.677455], [3.010767, 6.234231, 13.479042], [7.812858, -0.80872, 13.46941], [7.262385, 3.002671, 13.471035], [9.431188, 1.368033, 13.728095], [3.558513, 2.432437, 13.475929], [7.573502, 1.107431, 11.665184], [1.645705, 2.192982, 11.664494], [9.177462, 3.242745, 11.667154], [3.249897, 4.32163, 11.661585], [5.418845, 2.712273, 11.621546], [9.44995, 1.370788, 9.765025], [3.533219, 2.450845, 9.76366], [2.986946, 6.19308, 9.764417], [7.82966, -0.765667, 9.76118], [7.316757, 2.984116, 9.74979], [3.255436, 4.331681, 7.858655], [8.109483, -2.661124, 7.906461], [7.596473, 1.112106, 7.851055], [1.643456, 2.202607, 7.861103], [9.200787, 3.240325, 7.846065], [7.851266, -0.80493, 6.019534], [7.303992, 3.007314, 6.022412], [9.434297, 1.356748, 5.768454], [3.52426, 2.471869, 6.045074], [3.044488, 6.229469, 5.976116], [2.714166, 0.003806, 15.747816], [8.015254, 5.382078, 15.734734], [5.359204, -0.021663, 15.742905], [5.367472, 2.703315, 15.500611], [5.36135, 5.418805, 15.743662], [4.034578, 1.354169, 17.556978], [6.702799, -1.353081, 17.545691], [4.019114, 6.747358, 17.562585], [6.686505, 4.042196, 17.55728], [4.015849, -1.337752, 17.590097], [5.340624, 2.687698, -0.043414], [5.356219, 5.388166, -0.010916], [2.682459, 0.008357, -0.01548], [8.045895, 5.381471, -0.019097], [5.366305, -0.008797, -0.029626], [6.66694, 4.00647, 1.804112], [4.060374, -1.414653, 1.963892], [4.066738, 1.365488, 1.833487], [6.741957, -1.354775, 1.796244], [3.960509, 6.783013, 1.857172], [7.390648, 4.866692, 4.101477], [5.939343, -1.060637, 4.200997], [8.037319, -2.719301, 3.946818], [5.070254, 5.610526, 3.81984], [2.678125, 0.086593, 3.724992], [5.697388, 0.860192, 13.477339], [5.128079, 4.564392, 13.463531], [1.890279, 0.315666, 13.46796], [4.05774, -1.320688, 13.715685], [8.928852, 5.118819, 13.472303], [4.886623, 6.485515, 11.663172], [7.016864, 4.875248, 11.657386], [3.810832, 0.557578, 11.662439], [5.937937, -1.055459, 11.661908], [8.1012, -2.658198, 11.625068], [4.077539, -1.309094, 9.758658], [8.892277, 5.132288, 9.751909], [5.692559, 0.81487, 9.751125], [5.140326, 4.61804, 9.759831], [1.944695, 0.307771, 9.766789], [5.948902, -1.036566, 7.84899], [5.429168, 2.696478, 7.892294], [4.87217, 6.486325, 7.879386], [7.032214, 4.874755, 7.869045], [3.790836, 0.568587, 7.870073], [5.141789, 4.557487, 6.08111], [1.880638, 0.327477, 6.063461], [3.967495, -1.343281, 5.903506], [8.988796, 5.115754, 6.023407], [5.66635, 0.891959, 5.999643], [4.768647, 0.77365, 3.91819]]}, "relaxed_by_dft_angstrom": {"symbols": ["Rh", "Rh", "Rh", "Rh", "Rh", "Rh", "Rh", "Rh", "Rh", "Rh", "Rh", "Rh", "Rh", "Rh", "Rh", "Rh", "Rh", "Rh", "Rh", "Rh", "Rh", "Rh", "Rh", "Rh", "Rh", "Rh", "Rh", "Rh", "Rh", "Rh", "Rh", "Rh", "Rh", "Rh", "Rh", "Rh", "Rh", "Rh", "Rh", "Rh", "Rh", "Rh", "Rh", "Rh", "Rh", "Rh", "Rh", "Rh", "Rh", "Rh", "Rh", "Rh", "Rh", "Rh", "Rh", "Rh", "Rh", "Rh", "Rh", "Rh", "Rh", "Rh", "Rh", "Rh", "Rh", "Rh", "Rh", "Rh", "Rh", "Rh", "Rh", "Rh", "Rh", "Rh", "Rh", "Rh", "Rh", "Rh", "Rh", "Rh", "Rh", "Rh", "Rh", "Rh", "Rh", "Rh", "Rh", "Rh", "Rh", "Rh", "Rh", "Rh", "Rh", "Rh", "Rh", "Rh", "Rh", "Rh", "Rh", "Rh", "S"], "cell": [[8.060381, -2.686794, 0.0], [2.686794, 8.060381, 0.0], [0.0, 0.0, 19.503282]], "positions": [[8.068674, 2.692862, 15.761597], [2.647238, 2.707022, 15.746193], [2.667137, 5.366691, 15.75405], [8.060055, -2.668845, 15.500531], [8.052117, 0.044343, 15.752295], [9.391605, 4.050936, 17.561441], [4.020951, 4.048528, 17.572033], [6.687793, 1.367168, 17.551916], [1.326689, 1.346935, 17.55528], [1.322365, 4.054678, 17.600563], [-0.022472, 0.00706, -0.057022], [8.040436, -0.003772, -0.073709], [8.029171, 2.718982, -0.048158], [2.687274, 2.696784, -0.061957], [2.674986, 5.415272, -0.040861], [1.33101, 1.355821, 1.808316], [1.32546, 4.025096, 1.785381], [9.324001, 4.07506, 1.917601], [4.004841, 4.093913, 1.85362], [6.73021, 1.322974, 1.811147], [2.662932, 2.760698, 3.700829], [2.550219, 5.360446, 3.675706], [5.387469, 2.881173, 3.960246], [8.165858, -0.006387, 3.647539], [8.072426, 2.510536, 3.675675], [3.013052, 6.230942, 13.477375], [7.820298, -0.809676, 13.469459], [7.271775, 3.002578, 13.466387], [9.435215, 1.370261, 13.720757], [3.564049, 2.43436, 13.47771], [7.578084, 1.107138, 11.665784], [1.650929, 2.192368, 11.665552], [9.180998, 3.241009, 11.664135], [3.252248, 4.321718, 11.661732], [5.425635, 2.713228, 11.623581], [9.455082, 1.370173, 9.757823], [3.534471, 2.450248, 9.767274], [2.994638, 6.189523, 9.764343], [7.832061, -0.766312, 9.764047], [7.318026, 2.985635, 9.74642], [3.266347, 4.322874, 7.85568], [8.109903, -2.664617, 7.902323], [7.596001, 1.112511, 7.846946], [1.637933, 2.20119, 7.859112], [9.206624, 3.234276, 7.849813], [7.855591, -0.806161, 6.025958], [7.312696, 2.998916, 6.037241], [9.436674, 1.361805, 5.764826], [3.515686, 2.470665, 6.036876], [3.046184, 6.221354, 5.981765], [2.708905, 0.005492, 15.751734], [8.012572, 5.382385, 15.734282], [5.355407, -0.014832, 15.744694], [5.364152, 2.705955, 15.502789], [5.355838, 5.419627, 15.74445], [4.031031, 1.356996, 17.561616], [6.699706, -1.35031, 17.544027], [4.015339, 6.748418, 17.563798], [6.684359, 4.045754, 17.558114], [4.014431, -1.336664, 17.586337], [5.343401, 2.691596, -0.041304], [5.353408, 5.385291, -0.018082], [2.675635, 0.012358, -0.020499], [8.045466, 5.383527, -0.017058], [5.364494, -0.001795, -0.030897], [6.66919, 4.016889, 1.810815], [4.047227, -1.40033, 1.96442], [4.069823, 1.365041, 1.833982], [6.730007, -1.358764, 1.793085], [3.95797, 6.780311, 1.852436], [7.369757, 4.85234, 4.122578], [5.938368, -1.066443, 4.185922], [8.029335, -2.724418, 3.947895], [5.064075, 5.62175, 3.80368], [2.656529, 0.102773, 3.72156], [5.702417, 0.857963, 13.479595], [5.134052, 4.567182, 13.462746], [1.897124, 0.315091, 13.468874], [4.062142, -1.319023, 13.714892], [8.930117, 5.12046, 13.473341], [4.891005, 6.486783, 11.664922], [7.021015, 4.875654, 11.6568], [3.81535, 0.558367, 11.663837], [5.941938, -1.054241, 11.662751], [8.10644, -2.658856, 11.627387], [4.081243, -1.311358, 9.757714], [8.899005, 5.13102, 9.755479], [5.695303, 0.816442, 9.754094], [5.143065, 4.614235, 9.759781], [1.945067, 0.305868, 9.768715], [5.954633, -1.037953, 7.858178], [5.424465, 2.691135, 7.883885], [4.87992, 6.484788, 7.87626], [7.035437, 4.869789, 7.872062], [3.792394, 0.570115, 7.872314], [5.155732, 4.564406, 6.073477], [1.888889, 0.309974, 6.06808], [3.989551, -1.33621, 5.91645], [8.979125, 5.11192, 6.033792], [5.664008, 0.87948, 6.00648], [4.758694, 0.75866, 3.922576]]}}], "run_times": ["r²SCAN equation of state in the DFT code (1 atoms): 7 s on 16 vCPUs (AMD EPYC).", "vibrations with the learned potential PET-OMat (108 atoms): 112 s on 16 vCPUs (AMD EPYC).", "search for sites, and vibrations, with the learned potential PET-OMat, 4 runs (88 to 108 atoms): 75 to 276 s each on 16 vCPUs (AMD EPYC, Intel Xeon).", "r²SCAN relaxation, 14 runs (88 to 108 atoms): 40 to 655 s each on 16 vCPUs (AMD EPYC, Intel Xeon).", "search for the boundary's structure with the learned potential PET-OMat, 3 runs (88 to 100 atoms): 59 to 96 s each on 16 vCPUs (AMD EPYC)."]}